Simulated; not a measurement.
{"series": "Added H atoms in amorphous InGaZnO₄ (cooled at 3 K/ps)", "what_changes": "the site", "about": "These values are gathered from the members' own records, and the series may have further members that aren't given here. A pair of members is compared in the methods that have both. The methods disagree on it if two put it in opposite orders, each by more than any stated margin, and it's otherwise too close to tell if one is within that margin. Signs are counted likewise. A percentage is null where the mean size is within the margin. Agreement between methods doesn't show that they're right.", "quantities": [{"quantity": "the level (+1/−1) from the conduction edge, in eV", "methods_and_checks": ["Plane-wave PAW DFT, in periodic amorphous cells of about 72 metal atoms that a learned potential quenched and r²SCAN relaxed. r²SCAN found the structures, and the hybrids are single points there. DD-PBE0 has 1/ε∞ of exact exchange, and HISS is a double range-separated hybrid. \"HSE06, relaxed\" is no single point, but has each structure converged again in HSE06. At each charge DFT relaxed starting structures about the site, and for a full shell that stayed there a learned potential proposed more. The lowest form at the site was taken, which needn't be the lowest in the cell. Where hops were searched, it then settled, step by step, into any lower minimum that it reaches with its electrons kept, either over less than 0.2 eV or, if that minimum is no hop away, by a way no higher than its lowest hop. Values are for the settled form unless they say otherwise. H was searched throughout one sphere, of radius 3.5 Å about an O, so its forms lie at different places. At +1 it's a hydroxyl. At −1 it was searched as H⁻ on metal, and separately as a hydroxyl beside two electrons that metals trap within 4.2 Å of the H, and a level takes the lower of those in each method unless it says otherwise. That second search mostly began by drawing two metals together as the O between them made way. It had no learned potential, hops or settling, so how fast its form arises is unknown, and charge 0 wasn't started from it. A formation energy has the Fermi level at the conduction edge, counts O from ½O₂ and H from ½H₂ at rest, and has Kumagai and Oba's correction for a charge's images. A level (q/q′) is the Fermi level at which those charges tie. Levels are counted from the same method's conduction edge in the perfect cell, with its atoms at rest, so a negative one is in the gap and a positive one in the band. A site that has no such form, as one that traps nothing, has no value. From each method's conduction edge, 29 levels lay on average 0.57 eV higher in r²SCAN than in the RPA with G₀W₀'s edge, and 0.40 higher in HSE06 (19 and 14% of G₀W₀'s gap). DD-PBE0's and HISS's differed from the RPA's by 2 and 5% of it (root mean squares), though their gaps are 17% wider. In a larger sample r²SCAN's offset from the RPA was about 60% greater in Ga₂O₃ than in In-rich films, and HSE06's 35% (from seven and eight levels), so both probably understate a fall in levels with Ga. Shallow forms may ionise in a larger cell, and are commonest in films with little Ga. We found no measured thermodynamic level or formation energy of this defect in an amorphous film, so those and their trends with composition are unchecked. r²SCAN and HSE06 make H a shallow donor in crystalline ZnO, In₂O₃ and β-Ga₂O₃, as H or muonium is observed to be, while DD-PBE0 and HISS put its (+1/−1) level 0.3 eV under β-Ga₂O₃'s conduction edge. In dense amorphous InGaZnO₄ each method makes the lowest H⁺ stabler than the lowest H⁻ up to the conduction edge, in all eight cells, and in HSE06 no neutral atom was stable at any of 58 sites, as measured carriers and muons imply. A hydroxyl beside two trapped electrons, which was searched after that check, is stabler than the cell's lowest H⁺ at the edge in one of them in DD-PBE0 and HISS, and in none in r²SCAN or HSE06. With no bar set, H⁻'s filled level there (at the 50 or so sites where it stood out from the valence band) was on average 27% shallower in HSE06 than a measured state that grows with H but may be OH's, and 3 to 6% deeper in HISS and DD-PBE0. Five of hydrogen's harmonic wavenumbers in crystalline ZnO and In₂O₃ were 5.3% from measured ones in r²SCAN (root mean square, with the stretches' anharmonicity taken out), which just misses our bar of 5%. HSE06's gap of amorphous InGaZnO₄ is 21% under measured ones, and DD-PBE0's and HISS's are 8 to 9% over."], "members": [{"member": "cell 1, site 100", "r²SCAN": 1.06, "HSE06": 0.91, "DD-PBE0": 0.53, "HISS": 0.62, "HSE06, relaxed": 0.88}, {"member": "cell 1, site 114", "r²SCAN": 0.87, "HSE06": 0.65, "DD-PBE0": 0.26, "HISS": 0.37, "HSE06, relaxed": 0.6}, {"member": "cell 1, site 120", "r²SCAN": 0.86, "HSE06": 0.68, "DD-PBE0": 0.29, "HISS": 0.42, "HSE06, relaxed": 0.65}, {"member": "cell 1, site 140", "note": "Its trapped form is shallow in r²SCAN.", "r²SCAN": 0.8, "DD-PBE0": 0.19, "HISS": 0.32, "HSE06, relaxed": 0.53}, {"member": "cell 2, site 106", "r²SCAN": 0.96, "HSE06": 0.81, "DD-PBE0": 0.43, "HSE06, relaxed": 0.78}, {"member": "cell 2, site 154", "r²SCAN": 1.08, "HSE06": 0.87, "DD-PBE0": 0.47, "HISS": 0.55, "HSE06, relaxed": 0.83}, {"member": "cell 2, site 90", "r²SCAN": 1.0, "HSE06": 0.81, "DD-PBE0": 0.43, "HISS": 0.46, "HSE06, relaxed": 0.77}, {"member": "cell 2, site 92", "note": "Its trapped form is shallow in r²SCAN.", "r²SCAN": 0.97, "HSE06": 0.81, "DD-PBE0": 0.43, "HISS": 0.54, "HSE06, relaxed": 0.78}, {"member": "cell 3, site 111", "r²SCAN": 1.06, "HSE06": 0.81, "DD-PBE0": 0.4, "HISS": 0.37, "HSE06, relaxed": 0.77}, {"member": "cell 3, site 115", "note": "Its trapped form is shallow in r²SCAN.", "r²SCAN": 1.0, "HSE06": 0.72, "DD-PBE0": 0.32, "HISS": 0.37, "HSE06, relaxed": 0.68}, {"member": "cell 3, site 72", "note": "Its trapped form is shallow in r²SCAN.", "r²SCAN": 0.78, "HSE06": 0.53, "DD-PBE0": 0.12, "HISS": 0.13, "HSE06, relaxed": 0.5}, {"member": "cell 3, site 85", "r²SCAN": 1.14, "HSE06": 0.88, "DD-PBE0": 0.48, "HSE06, relaxed": 0.85}, {"member": "cell 4, site 108", "r²SCAN": 1.04, "HSE06": 0.88, "DD-PBE0": 0.47, "HISS": 0.45, "HSE06, relaxed": 0.85}, {"member": "cell 4, site 151", "r²SCAN": 1.07, "HSE06": 0.9, "HISS": 0.5, "HSE06, relaxed": 0.87}, {"member": "cell 4, site 88", "note": "Its trapped form is shallow in r²SCAN.", "r²SCAN": 0.78, "HSE06": 0.55, "DD-PBE0": 0.16, "HISS": 0.2, "HSE06, relaxed": 0.52}, {"member": "cell 4, site 98", "note": "Its trapped form is shallow in r²SCAN.", "r²SCAN": 0.88, "HSE06": 0.72, "DD-PBE0": 0.34, "HISS": 0.47, "HSE06, relaxed": 0.69}, {"member": "cell 5, site 112", "r²SCAN": 0.95, "HSE06": 0.81, "DD-PBE0": 0.4, "HISS": 0.43, "HSE06, relaxed": 0.76}, {"member": "cell 5, site 127", "r²SCAN": 0.78, "HSE06": 0.6, "DD-PBE0": 0.22, "HISS": 0.34}, {"member": "cell 5, site 73", "r²SCAN": 1.06, "HSE06": 0.84, "DD-PBE0": 0.46, "HISS": 0.59, "HSE06, relaxed": 0.81}, {"member": "cell 5, site 91", "r²SCAN": 1.16, "HSE06": 0.97, "DD-PBE0": 0.58, "HISS": 0.6, "HSE06, relaxed": 0.92}, {"member": "cell 6, site 120", "r²SCAN": 1.05, "HSE06": 0.89, "DD-PBE0": 0.48, "HISS": 0.5, "HSE06, relaxed": 0.85}, {"member": "cell 6, site 148", "note": "Its trapped form is shallow in r²SCAN.", "r²SCAN": 1.32, "HSE06": 1.18, "DD-PBE0": 0.83, "HISS": 0.91, "HSE06, relaxed": 1.12}, {"member": "cell 6, site 88", "note": "Its trapped form is shallow in r²SCAN.", "r²SCAN": 0.76, "HSE06": 0.6, "DD-PBE0": 0.24, "HISS": 0.41, "HSE06, relaxed": 0.53}, {"member": "cell 6, site 91", "note": "Its trapped form is shallow in r²SCAN.", "r²SCAN": 0.76, "HSE06": 0.55, "DD-PBE0": 0.17, "HISS": 0.27, "HSE06, relaxed": 0.5}, {"member": "cell 7, site 105", "note": "Its trapped form is shallow in r²SCAN.", "r²SCAN": 0.96, "HSE06": 0.76, "DD-PBE0": 0.37, "HISS": 0.47, "HSE06, relaxed": 0.72}, {"member": "cell 7, site 114", "r²SCAN": 0.89, "HSE06": 0.72, "DD-PBE0": 0.34, "HISS": 0.44, "HSE06, relaxed": 0.68}, {"member": "cell 7, site 75", "note": "Its trapped form is shallow in r²SCAN.", "r²SCAN": 0.59, "HSE06": 0.43, "DD-PBE0": 0.05, "HISS": 0.19, "HSE06, relaxed": 0.39}, {"member": "cell 7, site 81", "r²SCAN": 0.81, "HSE06": 0.62, "DD-PBE0": 0.24, "HISS": 0.37, "HSE06, relaxed": 0.58}, {"member": "cell 8, site 120", "r²SCAN": 0.85, "HSE06": 0.67, "DD-PBE0": 0.27, "HISS": 0.33, "HSE06, relaxed": 0.63}, {"member": "cell 8, site 156", "r²SCAN": 0.68, "HSE06": 0.53, "DD-PBE0": 0.15, "HISS": 0.26, "HSE06, relaxed": 0.5}, {"member": "cell 8, site 166", "note": "Its trapped form is shallow in r²SCAN.", "r²SCAN": 0.91, "HSE06": 0.83, "DD-PBE0": 0.47, "HISS": 0.58, "HSE06, relaxed": 0.75}, {"member": "cell 8, site 93", "r²SCAN": 0.99, "HSE06": 0.83, "DD-PBE0": 0.43, "HISS": 0.47, "HSE06, relaxed": 0.78}]}, {"quantity": "the level (+1/−1) from the conduction edge once each charge has made the most downhill of its lowest few hops, if any, in eV", "methods_and_checks": ["Plane-wave PAW DFT, in periodic amorphous cells of about 72 metal atoms that a learned potential quenched and r²SCAN relaxed. r²SCAN found the structures, and the hybrids are single points there. DD-PBE0 has 1/ε∞ of exact exchange, and HISS is a double range-separated hybrid. \"HSE06, relaxed\" is no single point, but has each structure converged again in HSE06. At each charge DFT relaxed starting structures about the site, and for a full shell that stayed there a learned potential proposed more. The lowest form at the site was taken, which needn't be the lowest in the cell. Where hops were searched, it then settled, step by step, into any lower minimum that it reaches with its electrons kept, either over less than 0.2 eV or, if that minimum is no hop away, by a way no higher than its lowest hop. Values are for the settled form unless they say otherwise. H was searched throughout one sphere, of radius 3.5 Å about an O, so its forms lie at different places. At +1 it's a hydroxyl. At −1 it was searched as H⁻ on metal, and separately as a hydroxyl beside two electrons that metals trap within 4.2 Å of the H, and a level takes the lower of those in each method unless it says otherwise. That second search mostly began by drawing two metals together as the O between them made way. It had no learned potential, hops or settling, so how fast its form arises is unknown, and charge 0 wasn't started from it. A formation energy has the Fermi level at the conduction edge, counts O from ½O₂ and H from ½H₂ at rest, and has Kumagai and Oba's correction for a charge's images. A level (q/q′) is the Fermi level at which those charges tie. Levels are counted from the same method's conduction edge in the perfect cell, with its atoms at rest, so a negative one is in the gap and a positive one in the band. A site that has no such form, as one that traps nothing, has no value. From each method's conduction edge, 29 levels lay on average 0.57 eV higher in r²SCAN than in the RPA with G₀W₀'s edge, and 0.40 higher in HSE06 (19 and 14% of G₀W₀'s gap). DD-PBE0's and HISS's differed from the RPA's by 2 and 5% of it (root mean squares), though their gaps are 17% wider. In a larger sample r²SCAN's offset from the RPA was about 60% greater in Ga₂O₃ than in In-rich films, and HSE06's 35% (from seven and eight levels), so both probably understate a fall in levels with Ga. Shallow forms may ionise in a larger cell, and are commonest in films with little Ga. We found no measured thermodynamic level or formation energy of this defect in an amorphous film, so those and their trends with composition are unchecked. r²SCAN and HSE06 make H a shallow donor in crystalline ZnO, In₂O₃ and β-Ga₂O₃, as H or muonium is observed to be, while DD-PBE0 and HISS put its (+1/−1) level 0.3 eV under β-Ga₂O₃'s conduction edge. In dense amorphous InGaZnO₄ each method makes the lowest H⁺ stabler than the lowest H⁻ up to the conduction edge, in all eight cells, and in HSE06 no neutral atom was stable at any of 58 sites, as measured carriers and muons imply. A hydroxyl beside two trapped electrons, which was searched after that check, is stabler than the cell's lowest H⁺ at the edge in one of them in DD-PBE0 and HISS, and in none in r²SCAN or HSE06. With no bar set, H⁻'s filled level there (at the 50 or so sites where it stood out from the valence band) was on average 27% shallower in HSE06 than a measured state that grows with H but may be OH's, and 3 to 6% deeper in HISS and DD-PBE0. Five of hydrogen's harmonic wavenumbers in crystalline ZnO and In₂O₃ were 5.3% from measured ones in r²SCAN (root mean square, with the stretches' anharmonicity taken out), which just misses our bar of 5%. HSE06's gap of amorphous InGaZnO₄ is 21% under measured ones, and DD-PBE0's and HISS's are 8 to 9% over."], "members": [{"member": "cell 1, site 100", "r²SCAN": 1.06, "HSE06": 0.91, "DD-PBE0": 0.53, "HISS": 0.62, "HSE06, relaxed": 0.88}, {"member": "cell 1, site 114", "r²SCAN": 0.87, "HSE06": 0.65, "DD-PBE0": 0.26, "HISS": 0.37, "HSE06, relaxed": 0.6}, {"member": "cell 1, site 120", "r²SCAN": 0.86, "HSE06": 0.68, "DD-PBE0": 0.29, "HISS": 0.42, "HSE06, relaxed": 0.65}, {"member": "cell 1, site 140", "note": "Its trapped form is shallow in r²SCAN.", "r²SCAN": 0.8, "DD-PBE0": 0.19, "HISS": 0.32, "HSE06, relaxed": 0.53}, {"member": "cell 2, site 106", "r²SCAN": 0.96, "HSE06": 0.81, "DD-PBE0": 0.43, "HSE06, relaxed": 0.78}, {"member": "cell 2, site 154", "r²SCAN": 1.05, "HSE06": 0.87, "DD-PBE0": 0.47, "HISS": 0.47, "HSE06, relaxed": 0.83}, {"member": "cell 2, site 90", "r²SCAN": 1.0, "HSE06": 0.81, "DD-PBE0": 0.43, "HISS": 0.46, "HSE06, relaxed": 0.77}, {"member": "cell 2, site 92", "note": "Its trapped form is shallow in r²SCAN.", "r²SCAN": 0.97, "HSE06": 0.81, "DD-PBE0": 0.43, "HISS": 0.54, "HSE06, relaxed": 0.78}, {"member": "cell 3, site 111", "r²SCAN": 1.06, "HSE06": 0.81, "DD-PBE0": 0.4, "HISS": 0.37, "HSE06, relaxed": 0.77}, {"member": "cell 3, site 115", "note": "Its trapped form is shallow in r²SCAN.", "r²SCAN": 1.0, "HSE06": 0.72, "DD-PBE0": 0.32, "HISS": 0.37, "HSE06, relaxed": 0.68}, {"member": "cell 3, site 72", "note": "Its trapped form is shallow in r²SCAN.", "r²SCAN": 0.78, "HSE06": 0.53, "DD-PBE0": 0.12, "HISS": 0.13, "HSE06, relaxed": 0.5}, {"member": "cell 3, site 85", "r²SCAN": 1.14, "HSE06": 0.88, "DD-PBE0": 0.48, "HSE06, relaxed": 0.85}, {"member": "cell 4, site 108", "r²SCAN": 1.04, "HSE06": 0.88, "DD-PBE0": 0.47, "HISS": 0.45, "HSE06, relaxed": 0.85}, {"member": "cell 4, site 151", "r²SCAN": 1.07, "HSE06": 0.9, "HISS": 0.5, "HSE06, relaxed": 0.87}, {"member": "cell 4, site 88", "note": "Its trapped form is shallow in r²SCAN.", "r²SCAN": 0.78, "HSE06": 0.55, "DD-PBE0": 0.16, "HISS": 0.2, "HSE06, relaxed": 0.52}, {"member": "cell 4, site 98", "note": "Its trapped form is shallow in r²SCAN.", "r²SCAN": 0.88, "HSE06": 0.72, "DD-PBE0": 0.34, "HISS": 0.47, "HSE06, relaxed": 0.69}, {"member": "cell 5, site 112", "r²SCAN": 0.95, "HSE06": 0.81, "DD-PBE0": 0.4, "HISS": 0.43, "HSE06, relaxed": 0.76}, {"member": "cell 5, site 127", "r²SCAN": 0.78, "HSE06": 0.6, "DD-PBE0": 0.22, "HISS": 0.34}, {"member": "cell 5, site 73", "r²SCAN": 0.97, "HSE06": 0.75, "DD-PBE0": 0.36, "HISS": 0.47, "HSE06, relaxed": 0.71}, {"member": "cell 5, site 91", "r²SCAN": 1.16, "HSE06": 0.97, "DD-PBE0": 0.58, "HISS": 0.6, "HSE06, relaxed": 0.92}, {"member": "cell 6, site 120", "r²SCAN": 1.05, "HSE06": 0.89, "DD-PBE0": 0.48, "HISS": 0.5, "HSE06, relaxed": 0.85}, {"member": "cell 6, site 148", "note": "Its trapped form is shallow in r²SCAN.", "r²SCAN": 1.32, "HSE06": 1.18, "DD-PBE0": 0.83, "HISS": 0.91, "HSE06, relaxed": 1.12}, {"member": "cell 6, site 88", "note": "Its trapped form is shallow in r²SCAN.", "r²SCAN": 0.76, "HSE06": 0.6, "DD-PBE0": 0.24, "HISS": 0.41, "HSE06, relaxed": 0.53}, {"member": "cell 6, site 91", "note": "Its trapped form is shallow in r²SCAN.", "r²SCAN": 0.76, "HSE06": 0.55, "DD-PBE0": 0.17, "HISS": 0.27, "HSE06, relaxed": 0.5}, {"member": "cell 7, site 105", "note": "Its trapped form is shallow in r²SCAN.", "r²SCAN": 0.96, "HSE06": 0.76, "DD-PBE0": 0.37, "HISS": 0.47, "HSE06, relaxed": 0.72}, {"member": "cell 7, site 114", "r²SCAN": 0.89, "HSE06": 0.72, "DD-PBE0": 0.34, "HISS": 0.44, "HSE06, relaxed": 0.68}, {"member": "cell 7, site 75", "note": "Its trapped form is shallow in r²SCAN.", "r²SCAN": 0.63, "HSE06": 0.47, "DD-PBE0": 0.09, "HISS": 0.24, "HSE06, relaxed": 0.43}, {"member": "cell 7, site 81", "r²SCAN": 0.59, "HSE06": 0.42, "DD-PBE0": 0.04, "HISS": 0.17, "HSE06, relaxed": 0.39}, {"member": "cell 8, site 120", "r²SCAN": 0.85, "HSE06": 0.67, "DD-PBE0": 0.27, "HISS": 0.33, "HSE06, relaxed": 0.63}, {"member": "cell 8, site 156", "r²SCAN": 0.68, "HSE06": 0.53, "DD-PBE0": 0.15, "HISS": 0.26, "HSE06, relaxed": 0.5}, {"member": "cell 8, site 166", "note": "Its trapped form is shallow in r²SCAN.", "r²SCAN": 0.91, "HSE06": 0.75, "DD-PBE0": 0.38, "HISS": 0.53, "HSE06, relaxed": 0.71}, {"member": "cell 8, site 93", "r²SCAN": 1.13, "HSE06": 0.94, "DD-PBE0": 0.54, "HISS": 0.55, "HSE06, relaxed": 0.9}]}, {"quantity": "the formation energy at charge +1, in eV", "methods_and_checks": ["Plane-wave PAW DFT, in periodic amorphous cells of about 72 metal atoms that a learned potential quenched and r²SCAN relaxed. r²SCAN found the structures, and the hybrids are single points there. DD-PBE0 has 1/ε∞ of exact exchange, and HISS is a double range-separated hybrid. \"HSE06, relaxed\" is no single point, but has each structure converged again in HSE06. At each charge DFT relaxed starting structures about the site, and for a full shell that stayed there a learned potential proposed more. The lowest form at the site was taken, which needn't be the lowest in the cell. Where hops were searched, it then settled, step by step, into any lower minimum that it reaches with its electrons kept, either over less than 0.2 eV or, if that minimum is no hop away, by a way no higher than its lowest hop. Values are for the settled form unless they say otherwise. H was searched throughout one sphere, of radius 3.5 Å about an O, so its forms lie at different places. At +1 it's a hydroxyl. At −1 it was searched as H⁻ on metal, and separately as a hydroxyl beside two electrons that metals trap within 4.2 Å of the H, and a level takes the lower of those in each method unless it says otherwise. That second search mostly began by drawing two metals together as the O between them made way. It had no learned potential, hops or settling, so how fast its form arises is unknown, and charge 0 wasn't started from it. A formation energy has the Fermi level at the conduction edge, counts O from ½O₂ and H from ½H₂ at rest, and has Kumagai and Oba's correction for a charge's images. A level (q/q′) is the Fermi level at which those charges tie. Levels are counted from the same method's conduction edge in the perfect cell, with its atoms at rest, so a negative one is in the gap and a positive one in the band. A site that has no such form, as one that traps nothing, has no value. From each method's conduction edge, 29 levels lay on average 0.57 eV higher in r²SCAN than in the RPA with G₀W₀'s edge, and 0.40 higher in HSE06 (19 and 14% of G₀W₀'s gap). DD-PBE0's and HISS's differed from the RPA's by 2 and 5% of it (root mean squares), though their gaps are 17% wider. In a larger sample r²SCAN's offset from the RPA was about 60% greater in Ga₂O₃ than in In-rich films, and HSE06's 35% (from seven and eight levels), so both probably understate a fall in levels with Ga. Shallow forms may ionise in a larger cell, and are commonest in films with little Ga. We found no measured thermodynamic level or formation energy of this defect in an amorphous film, so those and their trends with composition are unchecked. r²SCAN and HSE06 make H a shallow donor in crystalline ZnO, In₂O₃ and β-Ga₂O₃, as H or muonium is observed to be, while DD-PBE0 and HISS put its (+1/−1) level 0.3 eV under β-Ga₂O₃'s conduction edge. In dense amorphous InGaZnO₄ each method makes the lowest H⁺ stabler than the lowest H⁻ up to the conduction edge, in all eight cells, and in HSE06 no neutral atom was stable at any of 58 sites, as measured carriers and muons imply. A hydroxyl beside two trapped electrons, which was searched after that check, is stabler than the cell's lowest H⁺ at the edge in one of them in DD-PBE0 and HISS, and in none in r²SCAN or HSE06. With no bar set, H⁻'s filled level there (at the 50 or so sites where it stood out from the valence band) was on average 27% shallower in HSE06 than a measured state that grows with H but may be OH's, and 3 to 6% deeper in HISS and DD-PBE0. Five of hydrogen's harmonic wavenumbers in crystalline ZnO and In₂O₃ were 5.3% from measured ones in r²SCAN (root mean square, with the stretches' anharmonicity taken out), which just misses our bar of 5%. HSE06's gap of amorphous InGaZnO₄ is 21% under measured ones, and DD-PBE0's and HISS's are 8 to 9% over."], "members": [{"member": "cell 1, site 100", "note": "Its own metals are In2Ga.", "r²SCAN": -1.14, "HSE06": -0.95, "HISS": -0.64, "HSE06, relaxed": -0.91}, {"member": "cell 1, site 114", "note": "Its own metals are InGa.", "r²SCAN": -1.21, "HSE06": -1.09, "DD-PBE0": -0.7, "HISS": -0.75, "HSE06, relaxed": -1.03}, {"member": "cell 1, site 120", "note": "Its own metals are In2Zn.", "r²SCAN": -0.84, "HSE06": -0.68, "DD-PBE0": -0.31, "HISS": -0.41, "HSE06, relaxed": -0.65}, {"member": "cell 1, site 140", "note": "Its own metals are InZn.", "r²SCAN": -0.85, "HSE06": -0.75, "DD-PBE0": -0.39, "HISS": -0.54, "HSE06, relaxed": -0.71}, {"member": "cell 2, site 106", "note": "Its own metals are InZn.", "r²SCAN": -0.92, "HSE06": -0.76, "DD-PBE0": -0.39, "HISS": -0.59, "HSE06, relaxed": -0.73}, {"member": "cell 2, site 154", "note": "Its own metals are In3.", "r²SCAN": -0.92, "HSE06": -0.7, "DD-PBE0": -0.28, "HISS": -0.17, "HSE06, relaxed": -0.66}, {"member": "cell 2, site 90", "note": "Its own metals are InZn.", "r²SCAN": -0.98, "HSE06": -0.68, "DD-PBE0": -0.27, "HISS": -0.19, "HSE06, relaxed": -0.64}, {"member": "cell 2, site 92", "note": "Its own metals are InZn.", "r²SCAN": -1.09, "HSE06": -0.94, "DD-PBE0": -0.54, "HISS": -0.59, "HSE06, relaxed": -0.9}, {"member": "cell 3, site 111", "note": "Its own metals are InGaZn.", "r²SCAN": -0.98, "HSE06": -0.79, "DD-PBE0": -0.41, "HISS": -0.47, "HSE06, relaxed": -0.76}, {"member": "cell 3, site 115", "note": "Its own metals are In2Zn.", "r²SCAN": -0.85, "HSE06": -0.7, "DD-PBE0": -0.32, "HISS": -0.43, "HSE06, relaxed": -0.67}, {"member": "cell 3, site 72", "note": "Its own metals are InGaZn.", "r²SCAN": -0.98, "HSE06": -0.79, "DD-PBE0": -0.41, "HISS": -0.46, "HSE06, relaxed": -0.76}, {"member": "cell 3, site 85", "note": "Its own metals are In2.", "r²SCAN": -0.87, "HSE06": -0.67, "DD-PBE0": -0.29, "HISS": -0.33, "HSE06, relaxed": -0.64}, {"member": "cell 4, site 108", "note": "Its own metals are GaZn.", "r²SCAN": -0.55, "HSE06": -0.36, "DD-PBE0": 0.05, "HISS": 0.14, "HSE06, relaxed": -0.33}, {"member": "cell 4, site 151", "note": "Its own metals are In3.", "r²SCAN": -1.1, "HSE06": -0.91, "DD-PBE0": -0.53, "HSE06, relaxed": -0.89}, {"member": "cell 4, site 88", "note": "Its own metals are Ga2.", "r²SCAN": -0.62, "HSE06": -0.43, "DD-PBE0": -0.03, "HISS": 0.0, "HSE06, relaxed": -0.4}, {"member": "cell 4, site 98", "note": "Its own metals are In2.", "r²SCAN": -0.85, "HSE06": -0.75, "DD-PBE0": -0.38, "HSE06, relaxed": -0.72}, {"member": "cell 5, site 112", "note": "Its own metals are InZn2.", "r²SCAN": -1.04, "HSE06": -0.83, "DD-PBE0": -0.44, "HISS": -0.46, "HSE06, relaxed": -0.78}, {"member": "cell 5, site 127", "note": "Its own metals are Ga2.", "r²SCAN": -0.8, "HSE06": -0.61, "DD-PBE0": -0.21, "HISS": -0.23}, {"member": "cell 5, site 73", "note": "Its own metals are Zn3.", "r²SCAN": -0.95, "HSE06": -0.78, "DD-PBE0": -0.4, "HISS": -0.54, "HSE06, relaxed": -0.75}, {"member": "cell 5, site 91", "note": "Its own metals are InZn2.", "r²SCAN": -1.04, "HSE06": -0.83, "DD-PBE0": -0.44, "HISS": -0.46, "HSE06, relaxed": -0.78}, {"member": "cell 6, site 120", "note": "Its own metals are In2.", "r²SCAN": -0.91, "HSE06": -0.78, "DD-PBE0": -0.41, "HISS": -0.56, "HSE06, relaxed": -0.74}, {"member": "cell 6, site 148", "note": "Its own metals are GaZn.", "r²SCAN": -1.34, "HSE06": -1.21, "DD-PBE0": -0.84, "HISS": -0.93, "HSE06, relaxed": -1.17}, {"member": "cell 6, site 88", "note": "Its own metals are GaZn2.", "r²SCAN": -0.88, "HSE06": -0.67, "DD-PBE0": -0.27, "HISS": -0.29, "HSE06, relaxed": -0.64}, {"member": "cell 6, site 91", "note": "Its own metals are In2Zn.", "r²SCAN": -0.87, "HSE06": -0.69, "DD-PBE0": -0.32, "HISS": -0.44, "HSE06, relaxed": -0.67}, {"member": "cell 7, site 105", "note": "Its own metals are GaZn2.", "r²SCAN": -0.8, "HSE06": -0.59, "DD-PBE0": -0.2, "HISS": -0.25, "HSE06, relaxed": -0.54}, {"member": "cell 7, site 114", "note": "Its own metals are InZn2.", "r²SCAN": -0.89, "HSE06": -0.72, "DD-PBE0": -0.34, "HISS": -0.42, "HSE06, relaxed": -0.67}, {"member": "cell 7, site 75", "note": "Its own metals are InZn2.", "r²SCAN": -0.64, "HSE06": -0.47, "DD-PBE0": -0.08, "HISS": -0.13, "HSE06, relaxed": -0.42}, {"member": "cell 7, site 81", "note": "Its own metals are InGa.", "r²SCAN": -0.89, "HSE06": -0.72, "DD-PBE0": -0.34, "HISS": -0.47, "HSE06, relaxed": -0.68}, {"member": "cell 8, site 120", "note": "Its own metals are InGaZn.", "r²SCAN": -0.73, "DD-PBE0": -0.1, "HISS": -0.1, "HSE06, relaxed": -0.45}, {"member": "cell 8, site 156", "note": "Its own metals are In2Zn.", "r²SCAN": -0.75, "DD-PBE0": -0.1, "HISS": -0.11, "HSE06, relaxed": -0.45}, {"member": "cell 8, site 166", "note": "Its own metals are InGa.", "r²SCAN": -0.86, "HSE06": -0.71, "DD-PBE0": -0.33, "HISS": -0.42, "HSE06, relaxed": -0.67}, {"member": "cell 8, site 93", "note": "Its own metals are In2Zn.", "r²SCAN": -0.59, "HSE06": -0.4, "DD-PBE0": -0.01, "HISS": -0.05, "HSE06, relaxed": -0.36}]}, {"quantity": "the formation energy at charge −1, in eV", "methods_and_checks": ["Plane-wave PAW DFT, in periodic amorphous cells of about 72 metal atoms that a learned potential quenched and r²SCAN relaxed. r²SCAN found the structures, and the hybrids are single points there. DD-PBE0 has 1/ε∞ of exact exchange, and HISS is a double range-separated hybrid. \"HSE06, relaxed\" is no single point, but has each structure converged again in HSE06. At each charge DFT relaxed starting structures about the site, and for a full shell that stayed there a learned potential proposed more. The lowest form at the site was taken, which needn't be the lowest in the cell. Where hops were searched, it then settled, step by step, into any lower minimum that it reaches with its electrons kept, either over less than 0.2 eV or, if that minimum is no hop away, by a way no higher than its lowest hop. Values are for the settled form unless they say otherwise. H was searched throughout one sphere, of radius 3.5 Å about an O, so its forms lie at different places. At +1 it's a hydroxyl. At −1 it was searched as H⁻ on metal, and separately as a hydroxyl beside two electrons that metals trap within 4.2 Å of the H, and a level takes the lower of those in each method unless it says otherwise. That second search mostly began by drawing two metals together as the O between them made way. It had no learned potential, hops or settling, so how fast its form arises is unknown, and charge 0 wasn't started from it. A formation energy has the Fermi level at the conduction edge, counts O from ½O₂ and H from ½H₂ at rest, and has Kumagai and Oba's correction for a charge's images. A level (q/q′) is the Fermi level at which those charges tie. Levels are counted from the same method's conduction edge in the perfect cell, with its atoms at rest, so a negative one is in the gap and a positive one in the band. A site that has no such form, as one that traps nothing, has no value. From each method's conduction edge, 29 levels lay on average 0.57 eV higher in r²SCAN than in the RPA with G₀W₀'s edge, and 0.40 higher in HSE06 (19 and 14% of G₀W₀'s gap). DD-PBE0's and HISS's differed from the RPA's by 2 and 5% of it (root mean squares), though their gaps are 17% wider. In a larger sample r²SCAN's offset from the RPA was about 60% greater in Ga₂O₃ than in In-rich films, and HSE06's 35% (from seven and eight levels), so both probably understate a fall in levels with Ga. Shallow forms may ionise in a larger cell, and are commonest in films with little Ga. We found no measured thermodynamic level or formation energy of this defect in an amorphous film, so those and their trends with composition are unchecked. r²SCAN and HSE06 make H a shallow donor in crystalline ZnO, In₂O₃ and β-Ga₂O₃, as H or muonium is observed to be, while DD-PBE0 and HISS put its (+1/−1) level 0.3 eV under β-Ga₂O₃'s conduction edge. In dense amorphous InGaZnO₄ each method makes the lowest H⁺ stabler than the lowest H⁻ up to the conduction edge, in all eight cells, and in HSE06 no neutral atom was stable at any of 58 sites, as measured carriers and muons imply. A hydroxyl beside two trapped electrons, which was searched after that check, is stabler than the cell's lowest H⁺ at the edge in one of them in DD-PBE0 and HISS, and in none in r²SCAN or HSE06. With no bar set, H⁻'s filled level there (at the 50 or so sites where it stood out from the valence band) was on average 27% shallower in HSE06 than a measured state that grows with H but may be OH's, and 3 to 6% deeper in HISS and DD-PBE0. Five of hydrogen's harmonic wavenumbers in crystalline ZnO and In₂O₃ were 5.3% from measured ones in r²SCAN (root mean square, with the stretches' anharmonicity taken out), which just misses our bar of 5%. HSE06's gap of amorphous InGaZnO₄ is 21% under measured ones, and DD-PBE0's and HISS's are 8 to 9% over."], "members": [{"member": "cell 1, site 100", "r²SCAN": 0.98, "HSE06": 0.87, "HISS": 0.61, "HSE06, relaxed": 0.84}, {"member": "cell 1, site 114", "r²SCAN": 0.53, "HSE06": 0.21, "DD-PBE0": -0.18, "HISS": -0.01, "HSE06, relaxed": 0.18}, {"member": "cell 1, site 120", "r²SCAN": 0.87, "HSE06": 0.67, "DD-PBE0": 0.28, "HISS": 0.43, "HSE06, relaxed": 0.65}, {"member": "cell 1, site 140", "note": "Its trapped form is shallow in r²SCAN.", "r²SCAN": 0.76, "HSE06": 0.39, "DD-PBE0": 0.0, "HISS": 0.11, "HSE06, relaxed": 0.36}, {"member": "cell 2, site 106", "r²SCAN": 1.0, "HSE06": 0.86, "DD-PBE0": 0.46, "HISS": 0.55, "HSE06, relaxed": 0.84}, {"member": "cell 2, site 154", "r²SCAN": 1.25, "HSE06": 1.03, "DD-PBE0": 0.67, "HISS": 0.94, "HSE06, relaxed": 1.0}, {"member": "cell 2, site 90", "r²SCAN": 1.02, "HSE06": 0.93, "DD-PBE0": 0.59, "HISS": 0.72, "HSE06, relaxed": 0.9}, {"member": "cell 2, site 92", "note": "Its trapped form is shallow in r²SCAN.", "r²SCAN": 0.86, "HSE06": 0.69, "DD-PBE0": 0.32, "HSE06, relaxed": 0.65}, {"member": "cell 3, site 111", "r²SCAN": 1.14, "HSE06": 0.82, "DD-PBE0": 0.4, "HISS": 0.27, "HSE06, relaxed": 0.78}, {"member": "cell 3, site 115", "note": "Its trapped form is shallow in r²SCAN.", "r²SCAN": 1.15, "HSE06": 0.74, "DD-PBE0": 0.32, "HISS": 0.32, "HSE06, relaxed": 0.7}, {"member": "cell 3, site 72", "note": "Its trapped form is shallow in r²SCAN.", "r²SCAN": 0.58, "HSE06": 0.27, "DD-PBE0": -0.16, "HISS": -0.2, "HSE06, relaxed": 0.24}, {"member": "cell 3, site 85", "r²SCAN": 1.41, "HSE06": 1.09, "DD-PBE0": 0.67, "HISS": 0.66, "HSE06, relaxed": 1.05}, {"member": "cell 4, site 108", "r²SCAN": 1.53, "HSE06": 1.4, "DD-PBE0": 1.0, "HISS": 1.03, "HSE06, relaxed": 1.37}, {"member": "cell 4, site 151", "r²SCAN": 1.05, "HSE06": 0.88, "DD-PBE0": 0.46, "HISS": 0.43, "HSE06, relaxed": 0.85}, {"member": "cell 4, site 88", "note": "Its trapped form is shallow in r²SCAN.", "r²SCAN": 0.95, "HSE06": 0.68, "DD-PBE0": 0.29, "HISS": 0.4, "HSE06, relaxed": 0.65}, {"member": "cell 4, site 98", "note": "Its trapped form is shallow in r²SCAN.", "r²SCAN": 0.92, "HSE06": 0.7, "DD-PBE0": 0.31, "HISS": 0.45, "HSE06, relaxed": 0.65}, {"member": "cell 5, site 112", "r²SCAN": 0.86, "HSE06": 0.78, "DD-PBE0": 0.37, "HISS": 0.4, "HSE06, relaxed": 0.74}, {"member": "cell 5, site 127", "r²SCAN": 0.76, "HSE06": 0.6, "DD-PBE0": 0.23, "HISS": 0.45}, {"member": "cell 5, site 73", "r²SCAN": 1.18, "HSE06": 0.9, "DD-PBE0": 0.51, "HISS": 0.64, "HSE06, relaxed": 0.88}, {"member": "cell 5, site 91", "r²SCAN": 1.28, "HSE06": 1.1, "DD-PBE0": 0.73, "HISS": 0.73, "HSE06, relaxed": 1.05}, {"member": "cell 6, site 120", "r²SCAN": 1.19, "HSE06": 0.99, "DD-PBE0": 0.56, "HISS": 0.44, "HSE06, relaxed": 0.95}, {"member": "cell 6, site 148", "note": "Its trapped form is shallow in r²SCAN.", "r²SCAN": 1.29, "HSE06": 1.16, "DD-PBE0": 0.82, "HISS": 0.88, "HSE06, relaxed": 1.07}, {"member": "cell 6, site 88", "note": "Its trapped form is shallow in r²SCAN.", "r²SCAN": 0.64, "HSE06": 0.53, "DD-PBE0": 0.21, "HISS": 0.53, "HSE06, relaxed": 0.42}, {"member": "cell 6, site 91", "note": "Its trapped form is shallow in r²SCAN.", "r²SCAN": 0.66, "HSE06": 0.42, "DD-PBE0": 0.02, "HISS": 0.09, "HSE06, relaxed": 0.34}, {"member": "cell 7, site 105", "note": "Its trapped form is shallow in r²SCAN.", "r²SCAN": 1.13, "HSE06": 0.93, "DD-PBE0": 0.55, "HISS": 0.69, "HSE06, relaxed": 0.91}, {"member": "cell 7, site 114", "r²SCAN": 0.89, "HSE06": 0.72, "DD-PBE0": 0.34, "HISS": 0.47, "HSE06, relaxed": 0.7}, {"member": "cell 7, site 75", "note": "Its trapped form is shallow in r²SCAN.", "r²SCAN": 0.53, "HSE06": 0.38, "DD-PBE0": 0.01, "HISS": 0.24, "HSE06, relaxed": 0.36}, {"member": "cell 7, site 81", "r²SCAN": 0.72, "HSE06": 0.53, "DD-PBE0": 0.14, "HISS": 0.27}, {"member": "cell 8, site 120", "r²SCAN": 0.98, "HSE06": 0.84, "DD-PBE0": 0.45, "HISS": 0.56, "HSE06, relaxed": 0.81}, {"member": "cell 8, site 156", "r²SCAN": 0.61, "HSE06": 0.56, "DD-PBE0": 0.2, "HISS": 0.42, "HSE06, relaxed": 0.54}, {"member": "cell 8, site 166", "note": "Its trapped form is shallow in r²SCAN.", "r²SCAN": 0.96, "HSE06": 0.94, "DD-PBE0": 0.61, "HISS": 0.75, "HSE06, relaxed": 0.82}, {"member": "cell 8, site 93", "r²SCAN": 1.39, "HSE06": 1.25, "DD-PBE0": 0.85, "HISS": 0.88, "HSE06, relaxed": 1.21}]}, {"quantity": "the level (+1/−1) from the conduction edge with H⁻ alone at −1, in eV", "methods_and_checks": ["Plane-wave PAW DFT, in periodic amorphous cells of about 72 metal atoms that a learned potential quenched and r²SCAN relaxed. r²SCAN found the structures, and the hybrids are single points there. DD-PBE0 has 1/ε∞ of exact exchange, and HISS is a double range-separated hybrid. \"HSE06, relaxed\" is no single point, but has each structure converged again in HSE06. At each charge DFT relaxed starting structures about the site, and for a full shell that stayed there a learned potential proposed more. The lowest form at the site was taken, which needn't be the lowest in the cell. Where hops were searched, it then settled, step by step, into any lower minimum that it reaches with its electrons kept, either over less than 0.2 eV or, if that minimum is no hop away, by a way no higher than its lowest hop. Values are for the settled form unless they say otherwise. H was searched throughout one sphere, of radius 3.5 Å about an O, so its forms lie at different places. At +1 it's a hydroxyl. At −1 it was searched as H⁻ on metal, and separately as a hydroxyl beside two electrons that metals trap within 4.2 Å of the H, and a level takes the lower of those in each method unless it says otherwise. That second search mostly began by drawing two metals together as the O between them made way. It had no learned potential, hops or settling, so how fast its form arises is unknown, and charge 0 wasn't started from it. A formation energy has the Fermi level at the conduction edge, counts O from ½O₂ and H from ½H₂ at rest, and has Kumagai and Oba's correction for a charge's images. A level (q/q′) is the Fermi level at which those charges tie. Levels are counted from the same method's conduction edge in the perfect cell, with its atoms at rest, so a negative one is in the gap and a positive one in the band. A site that has no such form, as one that traps nothing, has no value. From each method's conduction edge, 29 levels lay on average 0.57 eV higher in r²SCAN than in the RPA with G₀W₀'s edge, and 0.40 higher in HSE06 (19 and 14% of G₀W₀'s gap). DD-PBE0's and HISS's differed from the RPA's by 2 and 5% of it (root mean squares), though their gaps are 17% wider. In a larger sample r²SCAN's offset from the RPA was about 60% greater in Ga₂O₃ than in In-rich films, and HSE06's 35% (from seven and eight levels), so both probably understate a fall in levels with Ga. Shallow forms may ionise in a larger cell, and are commonest in films with little Ga. We found no measured thermodynamic level or formation energy of this defect in an amorphous film, so those and their trends with composition are unchecked. r²SCAN and HSE06 make H a shallow donor in crystalline ZnO, In₂O₃ and β-Ga₂O₃, as H or muonium is observed to be, while DD-PBE0 and HISS put its (+1/−1) level 0.3 eV under β-Ga₂O₃'s conduction edge. In dense amorphous InGaZnO₄ each method makes the lowest H⁺ stabler than the lowest H⁻ up to the conduction edge, in all eight cells, and in HSE06 no neutral atom was stable at any of 58 sites, as measured carriers and muons imply. A hydroxyl beside two trapped electrons, which was searched after that check, is stabler than the cell's lowest H⁺ at the edge in one of them in DD-PBE0 and HISS, and in none in r²SCAN or HSE06. With no bar set, H⁻'s filled level there (at the 50 or so sites where it stood out from the valence band) was on average 27% shallower in HSE06 than a measured state that grows with H but may be OH's, and 3 to 6% deeper in HISS and DD-PBE0. Five of hydrogen's harmonic wavenumbers in crystalline ZnO and In₂O₃ were 5.3% from measured ones in r²SCAN (root mean square, with the stretches' anharmonicity taken out), which just misses our bar of 5%. HSE06's gap of amorphous InGaZnO₄ is 21% under measured ones, and DD-PBE0's and HISS's are 8 to 9% over."], "members": [{"member": "cell 1, site 100", "r²SCAN": 1.06, "HSE06": 0.92, "DD-PBE0": 0.53, "HISS": 0.62, "HSE06, relaxed": 0.88}, {"member": "cell 1, site 114", "r²SCAN": 1.3, "HSE06": 1.2, "DD-PBE0": 0.8, "HISS": 0.84, "HSE06, relaxed": 1.15}, {"member": "cell 1, site 120", "r²SCAN": 1.18, "HSE06": 1.02, "DD-PBE0": 0.63, "HISS": 0.72, "HSE06, relaxed": 0.98}, {"member": "cell 1, site 140", "r²SCAN": 1.09, "HSE06": 1.0, "DD-PBE0": 0.62, "HISS": 0.73, "HSE06, relaxed": 0.96}, {"member": "cell 2, site 106", "r²SCAN": 0.96, "HSE06": 0.81, "DD-PBE0": 0.43, "HSE06, relaxed": 0.78}, {"member": "cell 2, site 154", "r²SCAN": 1.17, "HSE06": 0.99, "DD-PBE0": 0.58, "HISS": 0.58, "HSE06, relaxed": 0.96}, {"member": "cell 2, site 90", "r²SCAN": 1.04, "HSE06": 0.84, "DD-PBE0": 0.44, "HISS": 0.46, "HSE06, relaxed": 0.81}, {"member": "cell 2, site 92", "r²SCAN": 1.25, "HSE06": 1.06, "DD-PBE0": 0.65, "HISS": 0.65, "HSE06, relaxed": 1.03}, {"member": "cell 3, site 111", "r²SCAN": 1.42, "HSE06": 1.22, "DD-PBE0": 0.82, "HISS": 0.85, "HSE06, relaxed": 1.19}, {"member": "cell 3, site 115", "r²SCAN": 1.12, "HSE06": 0.98, "DD-PBE0": 0.6, "HISS": 0.75, "HSE06, relaxed": 0.91}, {"member": "cell 3, site 72", "r²SCAN": 0.95, "HSE06": 0.75, "DD-PBE0": 0.34, "HISS": 0.3, "HSE06, relaxed": 0.72}, {"member": "cell 3, site 85", "r²SCAN": 1.21, "HSE06": 1.06, "DD-PBE0": 0.67, "HISS": 0.74, "HSE06, relaxed": 1.03}, {"member": "cell 4, site 108", "r²SCAN": 1.04, "HSE06": 0.88, "DD-PBE0": 0.47, "HISS": 0.45, "HSE06, relaxed": 0.85}, {"member": "cell 4, site 151", "r²SCAN": 1.07, "HSE06": 0.9, "HISS": 0.5, "HSE06, relaxed": 0.87}, {"member": "cell 4, site 88", "r²SCAN": 0.9, "HSE06": 0.74, "DD-PBE0": 0.33, "HISS": 0.29, "HSE06, relaxed": 0.71}, {"member": "cell 4, site 98", "r²SCAN": 1.3, "HSE06": 1.18, "DD-PBE0": 0.8, "HISS": 0.89, "HSE06, relaxed": 1.15}, {"member": "cell 5, site 112", "r²SCAN": 0.95, "HSE06": 0.81, "DD-PBE0": 0.4, "HISS": 0.43, "HSE06, relaxed": 0.76}, {"member": "cell 5, site 127", "r²SCAN": 1.19, "HSE06": 1.02, "DD-PBE0": 0.61, "HISS": 0.58, "HSE06, relaxed": 0.98}, {"member": "cell 5, site 73", "r²SCAN": 1.33, "HSE06": 1.18, "DD-PBE0": 0.79, "HISS": 0.86, "HSE06, relaxed": 1.15}, {"member": "cell 5, site 91", "r²SCAN": 1.21, "HSE06": 1.03, "DD-PBE0": 0.62, "HISS": 0.6, "HSE06, relaxed": 0.99}, {"member": "cell 6, site 120", "r²SCAN": 1.05, "HSE06": 0.89, "DD-PBE0": 0.48, "HISS": 0.5, "HSE06, relaxed": 0.85}, {"member": "cell 6, site 148", "r²SCAN": 1.47, "HSE06": 1.28, "DD-PBE0": 0.88, "HISS": 0.91, "HSE06, relaxed": 1.24}, {"member": "cell 6, site 88", "r²SCAN": 1.13, "HSE06": 0.95, "DD-PBE0": 0.56, "HISS": 0.62, "HSE06, relaxed": 0.92}, {"member": "cell 6, site 91", "r²SCAN": 1.03, "HSE06": 0.84, "DD-PBE0": 0.44, "HISS": 0.44, "HSE06, relaxed": 0.81}, {"member": "cell 7, site 105", "r²SCAN": 0.99, "HSE06": 0.8, "DD-PBE0": 0.4, "HISS": 0.47, "HSE06, relaxed": 0.75}, {"member": "cell 7, site 114", "r²SCAN": 1.3, "HSE06": 1.12, "DD-PBE0": 0.73, "HISS": 0.8, "HSE06, relaxed": 1.08}, {"member": "cell 7, site 75", "r²SCAN": 0.85, "HSE06": 0.67, "DD-PBE0": 0.27, "HISS": 0.33, "HSE06, relaxed": 0.64}, {"member": "cell 7, site 81", "r²SCAN": 0.9, "HSE06": 0.74, "DD-PBE0": 0.35, "HISS": 0.39, "HSE06, relaxed": 0.71}, {"member": "cell 8, site 120", "r²SCAN": 0.93, "HSE06": 0.75, "DD-PBE0": 0.35, "HISS": 0.38, "HSE06, relaxed": 0.72}, {"member": "cell 8, site 156", "r²SCAN": 1.11, "HSE06": 1.0, "DD-PBE0": 0.62, "HISS": 0.74, "HSE06, relaxed": 0.96}, {"member": "cell 8, site 166", "r²SCAN": 0.98, "HSE06": 0.86, "DD-PBE0": 0.47, "HISS": 0.58, "HSE06, relaxed": 0.82}, {"member": "cell 8, site 93", "r²SCAN": 0.99, "HSE06": 0.83, "DD-PBE0": 0.43, "HISS": 0.47, "HSE06, relaxed": 0.78}]}, {"quantity": "the formation energy at charge −1 with H⁻ alone, in eV", "methods_and_checks": ["Plane-wave PAW DFT, in periodic amorphous cells of about 72 metal atoms that a learned potential quenched and r²SCAN relaxed. r²SCAN found the structures, and the hybrids are single points there. DD-PBE0 has 1/ε∞ of exact exchange, and HISS is a double range-separated hybrid. \"HSE06, relaxed\" is no single point, but has each structure converged again in HSE06. At each charge DFT relaxed starting structures about the site, and for a full shell that stayed there a learned potential proposed more. The lowest form at the site was taken, which needn't be the lowest in the cell. Where hops were searched, it then settled, step by step, into any lower minimum that it reaches with its electrons kept, either over less than 0.2 eV or, if that minimum is no hop away, by a way no higher than its lowest hop. Values are for the settled form unless they say otherwise. H was searched throughout one sphere, of radius 3.5 Å about an O, so its forms lie at different places. At +1 it's a hydroxyl. At −1 it was searched as H⁻ on metal, and separately as a hydroxyl beside two electrons that metals trap within 4.2 Å of the H, and a level takes the lower of those in each method unless it says otherwise. That second search mostly began by drawing two metals together as the O between them made way. It had no learned potential, hops or settling, so how fast its form arises is unknown, and charge 0 wasn't started from it. A formation energy has the Fermi level at the conduction edge, counts O from ½O₂ and H from ½H₂ at rest, and has Kumagai and Oba's correction for a charge's images. A level (q/q′) is the Fermi level at which those charges tie. Levels are counted from the same method's conduction edge in the perfect cell, with its atoms at rest, so a negative one is in the gap and a positive one in the band. A site that has no such form, as one that traps nothing, has no value. From each method's conduction edge, 29 levels lay on average 0.57 eV higher in r²SCAN than in the RPA with G₀W₀'s edge, and 0.40 higher in HSE06 (19 and 14% of G₀W₀'s gap). DD-PBE0's and HISS's differed from the RPA's by 2 and 5% of it (root mean squares), though their gaps are 17% wider. In a larger sample r²SCAN's offset from the RPA was about 60% greater in Ga₂O₃ than in In-rich films, and HSE06's 35% (from seven and eight levels), so both probably understate a fall in levels with Ga. Shallow forms may ionise in a larger cell, and are commonest in films with little Ga. We found no measured thermodynamic level or formation energy of this defect in an amorphous film, so those and their trends with composition are unchecked. r²SCAN and HSE06 make H a shallow donor in crystalline ZnO, In₂O₃ and β-Ga₂O₃, as H or muonium is observed to be, while DD-PBE0 and HISS put its (+1/−1) level 0.3 eV under β-Ga₂O₃'s conduction edge. In dense amorphous InGaZnO₄ each method makes the lowest H⁺ stabler than the lowest H⁻ up to the conduction edge, in all eight cells, and in HSE06 no neutral atom was stable at any of 58 sites, as measured carriers and muons imply. A hydroxyl beside two trapped electrons, which was searched after that check, is stabler than the cell's lowest H⁺ at the edge in one of them in DD-PBE0 and HISS, and in none in r²SCAN or HSE06. With no bar set, H⁻'s filled level there (at the 50 or so sites where it stood out from the valence band) was on average 27% shallower in HSE06 than a measured state that grows with H but may be OH's, and 3 to 6% deeper in HISS and DD-PBE0. Five of hydrogen's harmonic wavenumbers in crystalline ZnO and In₂O₃ were 5.3% from measured ones in r²SCAN (root mean square, with the stretches' anharmonicity taken out), which just misses our bar of 5%. HSE06's gap of amorphous InGaZnO₄ is 21% under measured ones, and DD-PBE0's and HISS's are 8 to 9% over."], "members": [{"member": "cell 1, site 100", "note": "Its own metals are GaZn.", "r²SCAN": 0.98, "HSE06": 0.89, "HISS": 0.61, "HSE06, relaxed": 0.84}, {"member": "cell 1, site 114", "note": "Its own metals are InZn.", "r²SCAN": 1.38, "HSE06": 1.31, "DD-PBE0": 0.9, "HISS": 0.93, "HSE06, relaxed": 1.27}, {"member": "cell 1, site 120", "note": "Its own metals are In2Zn.", "r²SCAN": 1.53, "HSE06": 1.36, "DD-PBE0": 0.95, "HISS": 1.02, "HSE06, relaxed": 1.31}, {"member": "cell 1, site 140", "note": "Its own metals are GaZn.", "r²SCAN": 1.33, "HSE06": 1.25, "DD-PBE0": 0.85, "HISS": 0.92, "HSE06, relaxed": 1.21}, {"member": "cell 2, site 106", "note": "Its own metals are GaZn2.", "r²SCAN": 1.0, "HSE06": 0.86, "DD-PBE0": 0.46, "HISS": 0.55, "HSE06, relaxed": 0.84}, {"member": "cell 2, site 154", "note": "Its own metals are In.", "r²SCAN": 1.42, "HSE06": 1.28, "DD-PBE0": 0.87, "HISS": 0.99, "HSE06, relaxed": 1.26}, {"member": "cell 2, site 90", "note": "Its own metals are GaZn2.", "r²SCAN": 1.11, "HSE06": 1.0, "DD-PBE0": 0.6, "HISS": 0.72, "HSE06, relaxed": 0.97}, {"member": "cell 2, site 92", "note": "Its own metals are GaZn.", "r²SCAN": 1.41, "HSE06": 1.19, "DD-PBE0": 0.76, "HISS": 0.71, "HSE06, relaxed": 1.16}, {"member": "cell 3, site 111", "note": "Its own metals are InZn2.", "r²SCAN": 1.85, "HSE06": 1.64, "DD-PBE0": 1.22, "HISS": 1.24, "HSE06, relaxed": 1.61}, {"member": "cell 3, site 115", "note": "Its own metals are InGa.", "r²SCAN": 1.39, "HSE06": 1.26, "DD-PBE0": 0.87, "HISS": 1.07, "HSE06, relaxed": 1.16}, {"member": "cell 3, site 72", "note": "Its own metals are InZn.", "r²SCAN": 0.92, "HSE06": 0.7, "DD-PBE0": 0.26, "HISS": 0.13, "HSE06, relaxed": 0.67}, {"member": "cell 3, site 85", "note": "Its own metals are InZn.", "r²SCAN": 1.55, "HSE06": 1.45, "DD-PBE0": 1.05, "HISS": 1.14, "HSE06, relaxed": 1.41}, {"member": "cell 4, site 108", "note": "Its own metals are Zn2.", "r²SCAN": 1.53, "HSE06": 1.4, "DD-PBE0": 1.0, "HISS": 1.03, "HSE06, relaxed": 1.37}, {"member": "cell 4, site 151", "note": "Its own metals are InZn2.", "r²SCAN": 1.05, "HSE06": 0.88, "DD-PBE0": 0.46, "HISS": 0.43, "HSE06, relaxed": 0.85}, {"member": "cell 4, site 88", "note": "Its own metals are Zn.", "r²SCAN": 1.18, "HSE06": 1.05, "DD-PBE0": 0.63, "HISS": 0.59, "HSE06, relaxed": 1.02}, {"member": "cell 4, site 98", "note": "Its own metals are GaZn.", "r²SCAN": 1.75, "HSE06": 1.62, "DD-PBE0": 1.22, "HISS": 1.28, "HSE06, relaxed": 1.58}, {"member": "cell 5, site 112", "note": "Its own metals are Zn2.", "r²SCAN": 0.86, "HSE06": 0.78, "DD-PBE0": 0.37, "HISS": 0.4, "HSE06, relaxed": 0.74}, {"member": "cell 5, site 127", "note": "Its own metals are Zn2.", "r²SCAN": 1.57, "HSE06": 1.42, "DD-PBE0": 1.0, "HISS": 0.94, "HSE06, relaxed": 1.38}, {"member": "cell 5, site 73", "note": "Its own metals are In.", "r²SCAN": 1.72, "HSE06": 1.58, "DD-PBE0": 1.17, "HISS": 1.17, "HSE06, relaxed": 1.55}, {"member": "cell 5, site 91", "note": "Its own metals are Zn2.", "r²SCAN": 1.39, "HSE06": 1.23, "DD-PBE0": 0.8, "HISS": 0.73, "HSE06, relaxed": 1.2}, {"member": "cell 6, site 120", "note": "Its own metals are GaZn.", "r²SCAN": 1.19, "HSE06": 0.99, "DD-PBE0": 0.56, "HISS": 0.44, "HSE06, relaxed": 0.95}, {"member": "cell 6, site 148", "note": "Its own metals are In.", "r²SCAN": 1.59, "HSE06": 1.34, "DD-PBE0": 0.92, "HISS": 0.88, "HSE06, relaxed": 1.32}, {"member": "cell 6, site 88", "note": "Its own metals are InGa.", "r²SCAN": 1.39, "HSE06": 1.24, "DD-PBE0": 0.84, "HISS": 0.94, "HSE06, relaxed": 1.21}, {"member": "cell 6, site 91", "note": "Its own metals are GaZn.", "r²SCAN": 1.19, "HSE06": 0.99, "DD-PBE0": 0.56, "HISS": 0.44, "HSE06, relaxed": 0.95}, {"member": "cell 7, site 105", "note": "Its own metals are GaZn.", "r²SCAN": 1.18, "HSE06": 1.01, "DD-PBE0": 0.61, "HISS": 0.7, "HSE06, relaxed": 0.97}, {"member": "cell 7, site 114", "note": "Its own metals are InZn2.", "r²SCAN": 1.7, "HSE06": 1.52, "DD-PBE0": 1.12, "HISS": 1.19, "HSE06, relaxed": 1.5}, {"member": "cell 7, site 75", "note": "Its own metals are InGa.", "r²SCAN": 1.06, "HSE06": 0.88, "DD-PBE0": 0.47, "HISS": 0.53, "HSE06, relaxed": 0.85}, {"member": "cell 7, site 81", "note": "Its own metals are InGa.", "r²SCAN": 0.9, "HSE06": 0.77, "DD-PBE0": 0.35, "HISS": 0.32, "HSE06, relaxed": 0.75}, {"member": "cell 8, site 120", "note": "Its own metals are In2.", "r²SCAN": 1.13, "HSE06": 1.01, "DD-PBE0": 0.61, "HISS": 0.67, "HSE06, relaxed": 0.98}, {"member": "cell 8, site 156", "note": "Its own metals are GaZn.", "r²SCAN": 1.48, "HSE06": 1.5, "DD-PBE0": 1.14, "HISS": 1.37, "HSE06, relaxed": 1.47}, {"member": "cell 8, site 166", "note": "Its own metals are InZn.", "r²SCAN": 1.09, "HSE06": 1.0, "DD-PBE0": 0.61, "HISS": 0.75, "HSE06, relaxed": 0.97}, {"member": "cell 8, site 93", "note": "Its own metals are InZn.", "r²SCAN": 1.39, "HSE06": 1.25, "DD-PBE0": 0.85, "HISS": 0.88, "HSE06, relaxed": 1.21}]}, {"quantity": "the energy at charge −1 of the hydroxyl beside trapped electrons, over H⁻'s, in eV", "methods_and_checks": ["Plane-wave PAW DFT, in periodic amorphous cells of about 72 metal atoms that a learned potential quenched and r²SCAN relaxed. r²SCAN found the structures, and the hybrids are single points there. DD-PBE0 has 1/ε∞ of exact exchange, and HISS is a double range-separated hybrid. \"HSE06, relaxed\" is no single point, but has each structure converged again in HSE06. At each charge DFT relaxed starting structures about the site, and for a full shell that stayed there a learned potential proposed more. The lowest form at the site was taken, which needn't be the lowest in the cell. Where hops were searched, it then settled, step by step, into any lower minimum that it reaches with its electrons kept, either over less than 0.2 eV or, if that minimum is no hop away, by a way no higher than its lowest hop. Values are for the settled form unless they say otherwise. H was searched throughout one sphere, of radius 3.5 Å about an O, so its forms lie at different places. At +1 it's a hydroxyl. At −1 it was searched as H⁻ on metal, and separately as a hydroxyl beside two electrons that metals trap within 4.2 Å of the H, and a level takes the lower of those in each method unless it says otherwise. That second search mostly began by drawing two metals together as the O between them made way. It had no learned potential, hops or settling, so how fast its form arises is unknown, and charge 0 wasn't started from it. A formation energy has the Fermi level at the conduction edge, counts O from ½O₂ and H from ½H₂ at rest, and has Kumagai and Oba's correction for a charge's images. A level (q/q′) is the Fermi level at which those charges tie. Levels are counted from the same method's conduction edge in the perfect cell, with its atoms at rest, so a negative one is in the gap and a positive one in the band. A site that has no such form, as one that traps nothing, has no value. From each method's conduction edge, 29 levels lay on average 0.57 eV higher in r²SCAN than in the RPA with G₀W₀'s edge, and 0.40 higher in HSE06 (19 and 14% of G₀W₀'s gap). DD-PBE0's and HISS's differed from the RPA's by 2 and 5% of it (root mean squares), though their gaps are 17% wider. In a larger sample r²SCAN's offset from the RPA was about 60% greater in Ga₂O₃ than in In-rich films, and HSE06's 35% (from seven and eight levels), so both probably understate a fall in levels with Ga. Shallow forms may ionise in a larger cell, and are commonest in films with little Ga. We found no measured thermodynamic level or formation energy of this defect in an amorphous film, so those and their trends with composition are unchecked. r²SCAN and HSE06 make H a shallow donor in crystalline ZnO, In₂O₃ and β-Ga₂O₃, as H or muonium is observed to be, while DD-PBE0 and HISS put its (+1/−1) level 0.3 eV under β-Ga₂O₃'s conduction edge. In dense amorphous InGaZnO₄ each method makes the lowest H⁺ stabler than the lowest H⁻ up to the conduction edge, in all eight cells, and in HSE06 no neutral atom was stable at any of 58 sites, as measured carriers and muons imply. A hydroxyl beside two trapped electrons, which was searched after that check, is stabler than the cell's lowest H⁺ at the edge in one of them in DD-PBE0 and HISS, and in none in r²SCAN or HSE06. With no bar set, H⁻'s filled level there (at the 50 or so sites where it stood out from the valence band) was on average 27% shallower in HSE06 than a measured state that grows with H but may be OH's, and 3 to 6% deeper in HISS and DD-PBE0. Five of hydrogen's harmonic wavenumbers in crystalline ZnO and In₂O₃ were 5.3% from measured ones in r²SCAN (root mean square, with the stretches' anharmonicity taken out), which just misses our bar of 5%. HSE06's gap of amorphous InGaZnO₄ is 21% under measured ones, and DD-PBE0's and HISS's are 8 to 9% over."], "members": [{"member": "cell 1, site 100", "r²SCAN": 0.07, "HSE06": -0.01, "DD-PBE0": -0.01, "HISS": 0.06, "HSE06, relaxed": 0.0}, {"member": "cell 1, site 114", "r²SCAN": -0.84, "HSE06": -1.1, "DD-PBE0": -1.08, "HISS": -0.94, "HSE06, relaxed": -1.1}, {"member": "cell 1, site 120", "r²SCAN": -0.66, "HSE06": -0.68, "DD-PBE0": -0.67, "HISS": -0.59, "HSE06, relaxed": -0.66}, {"member": "cell 1, site 140", "note": "Its trapped form is shallow in r²SCAN.", "HSE06": -0.86, "DD-PBE0": -0.85, "HISS": -0.81, "HSE06, relaxed": -0.85}, {"member": "cell 2, site 106", "r²SCAN": 0.05, "HSE06": 0.19, "DD-PBE0": 0.24, "HSE06, relaxed": 0.18}, {"member": "cell 2, site 154", "r²SCAN": -0.18, "HSE06": -0.25, "DD-PBE0": -0.21, "HISS": -0.05, "HSE06, relaxed": -0.25}, {"member": "cell 2, site 90", "r²SCAN": -0.09, "HSE06": -0.07, "DD-PBE0": -0.01, "HISS": 0.3, "HSE06, relaxed": -0.07}, {"member": "cell 2, site 92", "note": "Its trapped form is shallow in r²SCAN.", "r²SCAN": -0.56, "HSE06": -0.5, "DD-PBE0": -0.45, "HISS": -0.22, "HSE06, relaxed": -0.51}, {"member": "cell 3, site 111", "r²SCAN": -0.71, "HSE06": -0.82, "DD-PBE0": -0.82, "HISS": -0.96, "HSE06, relaxed": -0.83}, {"member": "cell 3, site 115", "note": "Its trapped form is shallow in r²SCAN.", "r²SCAN": -0.25, "HSE06": -0.52, "DD-PBE0": -0.55, "HISS": -0.75, "HSE06, relaxed": -0.46}, {"member": "cell 3, site 72", "note": "Its trapped form is shallow in r²SCAN.", "r²SCAN": -0.34, "HSE06": -0.43, "DD-PBE0": -0.43, "HISS": -0.33, "HSE06, relaxed": -0.43}, {"member": "cell 3, site 85", "r²SCAN": -0.14, "HSE06": -0.36, "DD-PBE0": -0.38, "HSE06, relaxed": -0.36}, {"member": "cell 4, site 108", "note": "Its trapped form is shallow in r²SCAN.", "r²SCAN": 0.2, "HSE06": 0.19, "DD-PBE0": 0.22, "HISS": 0.32, "HSE06, relaxed": 0.2}, {"member": "cell 4, site 151", "r²SCAN": 0.18, "HSE06": 0.19, "DD-PBE0": 0.21, "HISS": 0.33, "HSE06, relaxed": 0.18}, {"member": "cell 4, site 88", "note": "Its trapped form is shallow in r²SCAN.", "r²SCAN": -0.23, "HSE06": -0.36, "DD-PBE0": -0.34, "HISS": -0.19, "HSE06, relaxed": -0.37}, {"member": "cell 4, site 98", "note": "Its trapped form is shallow in r²SCAN.", "r²SCAN": -0.83, "HSE06": -0.92, "DD-PBE0": -0.91, "HISS": -0.83, "HSE06, relaxed": -0.93}, {"member": "cell 5, site 112", "r²SCAN": 0.02, "HSE06": 0.01, "DD-PBE0": 0.05, "HISS": 0.26, "HSE06, relaxed": 0.01}, {"member": "cell 5, site 127", "r²SCAN": -0.8, "HSE06": -0.83, "DD-PBE0": -0.77}, {"member": "cell 5, site 73", "r²SCAN": -0.54, "HSE06": -0.68, "DD-PBE0": -0.66, "HISS": -0.53, "HSE06, relaxed": -0.68}, {"member": "cell 5, site 91", "r²SCAN": -0.11, "HSE06": -0.12, "DD-PBE0": -0.07, "HISS": 0.16, "HSE06, relaxed": -0.15}, {"member": "cell 6, site 120", "note": "Its trapped form is shallow in r²SCAN.", "r²SCAN": 0.21, "HSE06": 0.08, "DD-PBE0": 0.15, "HISS": 0.41, "HSE06, relaxed": 0.05}, {"member": "cell 6, site 148", "note": "Its trapped form is shallow in r²SCAN.", "r²SCAN": -0.3, "HSE06": -0.19, "DD-PBE0": -0.1, "HISS": 0.22, "HSE06, relaxed": -0.25}, {"member": "cell 6, site 88", "note": "Its trapped form is shallow in r²SCAN.", "r²SCAN": -0.75, "HSE06": -0.71, "DD-PBE0": -0.63, "HISS": -0.42, "HSE06, relaxed": -0.79}, {"member": "cell 6, site 91", "note": "Its trapped form is shallow in r²SCAN.", "r²SCAN": -0.54, "HSE06": -0.58, "DD-PBE0": -0.54, "HISS": -0.35, "HSE06, relaxed": -0.61}, {"member": "cell 7, site 105", "note": "Its trapped form is shallow in r²SCAN.", "r²SCAN": -0.05, "HSE06": -0.08, "DD-PBE0": -0.06, "HISS": 0.0, "HSE06, relaxed": -0.06}, {"member": "cell 7, site 114", "r²SCAN": -0.81, "HSE06": -0.8, "DD-PBE0": -0.78, "HISS": -0.72, "HSE06, relaxed": -0.81}, {"member": "cell 7, site 75", "note": "Its trapped form is shallow in r²SCAN.", "r²SCAN": -0.52, "HSE06": -0.5, "DD-PBE0": -0.45, "HISS": -0.29}, {"member": "cell 7, site 81", "r²SCAN": -0.19, "HSE06": -0.24, "DD-PBE0": -0.21, "HISS": -0.05, "HSE06, relaxed": -0.26}, {"member": "cell 8, site 120", "r²SCAN": -0.16, "HSE06": -0.17, "DD-PBE0": -0.16, "HISS": -0.12, "HSE06, relaxed": -0.17}, {"member": "cell 8, site 156", "r²SCAN": -0.87, "HSE06": -0.94, "DD-PBE0": -0.95, "HISS": -0.96, "HSE06, relaxed": -0.93}, {"member": "cell 8, site 166", "note": "Its trapped form is shallow in r²SCAN.", "r²SCAN": -0.14, "HSE06": -0.06, "DD-PBE0": 0.06, "HISS": 0.35, "HSE06, relaxed": -0.15}, {"member": "cell 8, site 93", "note": "Its trapped form is shallow in r²SCAN.", "r²SCAN": 0.06, "HSE06": 0.06, "DD-PBE0": 0.1, "HISS": 0.3, "HSE06, relaxed": 0.06}]}, {"quantity": "the barrier of the lowest hop found at charge +1 (the proton moves to another O), in eV", "methods_and_checks": ["Plane-wave PAW DFT, in periodic amorphous cells of about 72 metal atoms that a learned potential quenched and r²SCAN relaxed. r²SCAN found the structures, and the hybrids are single points there. DD-PBE0 has 1/ε∞ of exact exchange, and HISS is a double range-separated hybrid. \"HSE06, relaxed\" is no single point, but has each structure converged again in HSE06. At each charge DFT relaxed starting structures about the site, and for a full shell that stayed there a learned potential proposed more. The lowest form at the site was taken, which needn't be the lowest in the cell. Where hops were searched, it then settled, step by step, into any lower minimum that it reaches with its electrons kept, either over less than 0.2 eV or, if that minimum is no hop away, by a way no higher than its lowest hop. Values are for the settled form unless they say otherwise. H was searched throughout one sphere, of radius 3.5 Å about an O, so its forms lie at different places. At +1 it's a hydroxyl. At −1 it was searched as H⁻ on metal, and separately as a hydroxyl beside two electrons that metals trap within 4.2 Å of the H, and a level takes the lower of those in each method unless it says otherwise. That second search mostly began by drawing two metals together as the O between them made way. It had no learned potential, hops or settling, so how fast its form arises is unknown, and charge 0 wasn't started from it. A hop moves an O or H by over 1.5 Å to another site, or changes what an H is bonded to. It keeps any trapped electrons at every minimum and saddle on its way, and in r²SCAN has a barrier back of at least 0.15 eV. Its barrier is r²SCAN's highest saddle over the start, with no zero-point energy or correction for images. Where it has several, those within 0.1 eV of that one were tested too, and some lower ones, as where its prefactor is large. Its rate adds the waiting time over any of them that lengthens the wait by a quarter or more in some method. An untested one may still be the slowest. A rate is along that one way, and counts no time in any minimum but the start. A hop's end may fall further. A single hop may be undone, so these aren't the activation energies of diffusion. A hop is a site's lowest of its sort in r²SCAN, even where the defect would sooner ionise. A site has no value where none of that sort was converged, and may have none where its search suggests a lower one, so those that have one needn't be typical. Nor has it one in a method in which the hop is shallow, with a filled level at its start or a counted saddle over the conduction edge or within 0.3 eV of it. Against the RPA at the same structures, 36 barriers of defects with H were on average 12% lower in r²SCAN, and 7 to 8% in HSE06 and DD-PBE0, while HISS's scattered by 12%. For 24 of bare vacancies, the root mean square difference was 5% in HSE06 and DD-PBE0, 10% in r²SCAN and 14% in HISS. Converged again in cells eight times as large, in r²SCAN at the lower cutoff, 61 barriers moved by 0.10 eV (root mean square; 12% of their mean), and most where the defect rearranges the film widely. Nine more had saddles whose filled level lay over r²SCAN's conduction edge or within 0.3 eV of it, and at least four of those ionised. Even with their electrons kept at the defect, the nine fell by 25% on average (17% in HSE06 at those structures), and two by over 75%. We found no measurement of single hops in a film, or of H⁻'s, so only H⁺'s long-range diffusion was tested. For H⁺ in crystalline In₂O₃, HSE06's diffusivity at 450 °C was 6 times the measured one, within our bar of 30 times, but its activation energy was 44% (0.21 eV) too high, which misses our bar of 25%. In amorphous InGaZnO₄, HSE06's diffusivity (a geometric mean of eight cells) was off from four measured ones by a factor of 12 (from the logarithms' root mean square), within the bar of 30, being about 12 times too low at 100 °C and 19 times too high at 400. Its activation energy was 54% (0.44 eV) over the slope through those four, which misses the bar of 25%, and the other methods' were 46 to 68% over. The search was widened after the first comparison, in which HSE06 had a factor of 14 and 61%. The four are from one study, by way of a later paper's figure, of films rich in H whose ratio we took to be 1:1:1, and don't lie on one line: deuterium's slope up to 200 °C is 0.89 eV, and H's from 300 °C is 1.29. In crystalline ZnO, where we set no bar as measured slopes disagree, HSE06's diffusivity at 300 °C was about 85 times two measured ones, which traps may lower. Models of films' anneals and transistors' drift that were built on like calculations have missed their tests against measurements."], "members": [{"member": "cell 1, site 100", "note": "Its own metals are In2Ga.", "r²SCAN": 0.41, "HSE06": 0.41, "DD-PBE0": 0.4, "HISS": 0.41, "HSE06, relaxed": 0.41}, {"member": "cell 1, site 114", "note": "Its own metals are InGa.", "r²SCAN": 0.72, "HSE06": 0.66, "DD-PBE0": 0.65, "HSE06, relaxed": 0.66}, {"member": "cell 1, site 120", "note": "Its own metals are In2Zn.", "r²SCAN": 0.61, "HSE06": 0.62, "DD-PBE0": 0.64, "HISS": 0.68, "HSE06, relaxed": 0.63}, {"member": "cell 1, site 140", "note": "Its own metals are InZn.", "r²SCAN": 0.83, "HSE06": 0.82, "DD-PBE0": 0.84, "HISS": 0.92, "HSE06, relaxed": 0.82}, {"member": "cell 2, site 106", "note": "Its own metals are InZn.", "r²SCAN": 0.7, "HSE06": 0.67, "DD-PBE0": 0.67, "HISS": 0.66, "HSE06, relaxed": 0.67}, {"member": "cell 2, site 154", "note": "Its own metals are In3.", "r²SCAN": 0.56, "HSE06": 0.58, "HISS": 0.51, "HSE06, relaxed": 0.59}, {"member": "cell 2, site 90", "note": "Its own metals are InZn.", "r²SCAN": 0.69, "HSE06": 0.78, "DD-PBE0": 0.8, "HISS": 0.91, "HSE06, relaxed": 0.78}, {"member": "cell 2, site 92", "note": "Its own metals are InZn.", "r²SCAN": 0.6, "HSE06": 0.68, "DD-PBE0": 0.7, "HISS": 0.86, "HSE06, relaxed": 0.66}, {"member": "cell 3, site 111", "note": "Its own metals are InGaZn.", "HSE06": 0.52, "DD-PBE0": 0.54, "HISS": 0.63, "HSE06, relaxed": 0.52}, {"member": "cell 3, site 115", "note": "Its own metals are In2Zn.", "r²SCAN": 0.39, "HSE06": 0.42, "DD-PBE0": 0.44, "HISS": 0.51, "HSE06, relaxed": 0.43}, {"member": "cell 3, site 72", "note": "Its own metals are InGaZn.", "HSE06": 0.52, "DD-PBE0": 0.54, "HISS": 0.62, "HSE06, relaxed": 0.52}, {"member": "cell 3, site 85", "note": "Its own metals are In2.", "r²SCAN": 0.72, "HSE06": 0.75, "DD-PBE0": 0.77, "HISS": 0.88, "HSE06, relaxed": 0.74}, {"member": "cell 4, site 108", "note": "Its own metals are GaZn.", "r²SCAN": 0.41, "HSE06": 0.47, "DD-PBE0": 0.48, "HISS": 0.51, "HSE06, relaxed": 0.47}, {"member": "cell 4, site 151", "note": "Its own metals are In3.", "r²SCAN": 0.91, "HSE06": 0.98, "DD-PBE0": 1.01, "HISS": 1.15, "HSE06, relaxed": 0.98}, {"member": "cell 4, site 88", "note": "Its own metals are Ga2.", "r²SCAN": 0.69, "HSE06": 0.69, "DD-PBE0": 0.69, "HISS": 0.68, "HSE06, relaxed": 0.69}, {"member": "cell 4, site 98", "note": "Its own metals are In2.", "r²SCAN": 1.0, "HSE06": 1.03, "DD-PBE0": 1.06, "HISS": 1.16, "HSE06, relaxed": 1.04}, {"member": "cell 5, site 112", "note": "Its own metals are InZn2. This hop was found by the search from another site of its cell, which reached the same start.", "r²SCAN": 0.9, "HSE06": 0.85, "DD-PBE0": 0.83, "HISS": 0.74, "HSE06, relaxed": 0.85}, {"member": "cell 5, site 127", "note": "Its own metals are Ga2.", "r²SCAN": 0.56, "HSE06": 0.54, "DD-PBE0": 0.53, "HSE06, relaxed": 0.54}, {"member": "cell 5, site 73", "note": "Its own metals are Zn3.", "r²SCAN": 0.68, "HSE06": 0.73, "DD-PBE0": 0.75, "HISS": 0.86, "HSE06, relaxed": 0.73}, {"member": "cell 5, site 91", "note": "Its own metals are InZn2.", "r²SCAN": 0.9, "HSE06": 0.85, "DD-PBE0": 0.83, "HISS": 0.74, "HSE06, relaxed": 0.85}, {"member": "cell 6, site 120", "note": "Its own metals are In2.", "r²SCAN": 0.7, "HSE06": 0.76, "DD-PBE0": 0.78, "HISS": 0.88, "HSE06, relaxed": 0.74}, {"member": "cell 6, site 148", "note": "Its own metals are GaZn.", "r²SCAN": 0.52, "HSE06": 0.43, "DD-PBE0": 0.39, "HISS": 0.22, "HSE06, relaxed": 0.43}, {"member": "cell 6, site 88", "note": "Its own metals are GaZn2.", "r²SCAN": 0.86, "HSE06": 0.85, "DD-PBE0": 0.85, "HISS": 0.86, "HSE06, relaxed": 0.85}, {"member": "cell 6, site 91", "note": "Its own metals are In2Zn.", "r²SCAN": 0.41, "HSE06": 0.45, "DD-PBE0": 0.48, "HISS": 0.6, "HSE06, relaxed": 0.46}, {"member": "cell 7, site 105", "note": "Its own metals are GaZn2.", "r²SCAN": 0.43, "HSE06": 0.41, "DD-PBE0": 0.42, "HISS": 0.46, "HSE06, relaxed": 0.4}, {"member": "cell 7, site 114", "note": "Its own metals are InZn2.", "r²SCAN": 0.4, "HSE06": 0.4, "DD-PBE0": 0.41, "HISS": 0.41, "HSE06, relaxed": 0.4}, {"member": "cell 7, site 75", "note": "Its own metals are InZn2.", "r²SCAN": 0.22, "HSE06": 0.24, "DD-PBE0": 0.25, "HISS": 0.3, "HSE06, relaxed": 0.24}, {"member": "cell 7, site 81", "note": "Its own metals are InGa.", "DD-PBE0": 0.6, "HISS": 0.72, "HSE06, relaxed": 0.56}, {"member": "cell 8, site 120", "note": "Its own metals are InGaZn.", "r²SCAN": 0.8, "HSE06": 0.77, "DD-PBE0": 0.77, "HISS": 0.77, "HSE06, relaxed": 0.75}, {"member": "cell 8, site 156", "note": "Its own metals are In2Zn.", "r²SCAN": 0.52, "HSE06": 0.58, "DD-PBE0": 0.6, "HISS": 0.69, "HSE06, relaxed": 0.58}, {"member": "cell 8, site 166", "note": "Its own metals are InGa.", "r²SCAN": 0.41, "HSE06": 0.45, "DD-PBE0": 0.47, "HISS": 0.55, "HSE06, relaxed": 0.45}, {"member": "cell 8, site 93", "note": "Its own metals are In2Zn.", "r²SCAN": 0.54, "HSE06": 0.65, "DD-PBE0": 0.69, "HISS": 0.81, "HSE06, relaxed": 0.66}]}, {"quantity": "the barrier of the lowest hop found at charge −1 (H moves among the metals), in eV", "methods_and_checks": ["Plane-wave PAW DFT, in periodic amorphous cells of about 72 metal atoms that a learned potential quenched and r²SCAN relaxed. r²SCAN found the structures, and the hybrids are single points there. DD-PBE0 has 1/ε∞ of exact exchange, and HISS is a double range-separated hybrid. \"HSE06, relaxed\" is no single point, but has each structure converged again in HSE06. At each charge DFT relaxed starting structures about the site, and for a full shell that stayed there a learned potential proposed more. The lowest form at the site was taken, which needn't be the lowest in the cell. Where hops were searched, it then settled, step by step, into any lower minimum that it reaches with its electrons kept, either over less than 0.2 eV or, if that minimum is no hop away, by a way no higher than its lowest hop. Values are for the settled form unless they say otherwise. H was searched throughout one sphere, of radius 3.5 Å about an O, so its forms lie at different places. At +1 it's a hydroxyl. At −1 it was searched as H⁻ on metal, and separately as a hydroxyl beside two electrons that metals trap within 4.2 Å of the H, and a level takes the lower of those in each method unless it says otherwise. That second search mostly began by drawing two metals together as the O between them made way. It had no learned potential, hops or settling, so how fast its form arises is unknown, and charge 0 wasn't started from it. A hop moves an O or H by over 1.5 Å to another site, or changes what an H is bonded to. It keeps any trapped electrons at every minimum and saddle on its way, and in r²SCAN has a barrier back of at least 0.15 eV. Its barrier is r²SCAN's highest saddle over the start, with no zero-point energy or correction for images. Where it has several, those within 0.1 eV of that one were tested too, and some lower ones, as where its prefactor is large. Its rate adds the waiting time over any of them that lengthens the wait by a quarter or more in some method. An untested one may still be the slowest. A rate is along that one way, and counts no time in any minimum but the start. A hop's end may fall further. A single hop may be undone, so these aren't the activation energies of diffusion. A hop is a site's lowest of its sort in r²SCAN, even where the defect would sooner ionise. A site has no value where none of that sort was converged, and may have none where its search suggests a lower one, so those that have one needn't be typical. Nor has it one in a method in which the hop is shallow, with a filled level at its start or a counted saddle over the conduction edge or within 0.3 eV of it. Against the RPA at the same structures, 36 barriers of defects with H were on average 12% lower in r²SCAN, and 7 to 8% in HSE06 and DD-PBE0, while HISS's scattered by 12%. For 24 of bare vacancies, the root mean square difference was 5% in HSE06 and DD-PBE0, 10% in r²SCAN and 14% in HISS. Converged again in cells eight times as large, in r²SCAN at the lower cutoff, 61 barriers moved by 0.10 eV (root mean square; 12% of their mean), and most where the defect rearranges the film widely. Nine more had saddles whose filled level lay over r²SCAN's conduction edge or within 0.3 eV of it, and at least four of those ionised. Even with their electrons kept at the defect, the nine fell by 25% on average (17% in HSE06 at those structures), and two by over 75%. We found no measurement of single hops in a film, or of H⁻'s, so only H⁺'s long-range diffusion was tested. For H⁺ in crystalline In₂O₃, HSE06's diffusivity at 450 °C was 6 times the measured one, within our bar of 30 times, but its activation energy was 44% (0.21 eV) too high, which misses our bar of 25%. In amorphous InGaZnO₄, HSE06's diffusivity (a geometric mean of eight cells) was off from four measured ones by a factor of 12 (from the logarithms' root mean square), within the bar of 30, being about 12 times too low at 100 °C and 19 times too high at 400. Its activation energy was 54% (0.44 eV) over the slope through those four, which misses the bar of 25%, and the other methods' were 46 to 68% over. The search was widened after the first comparison, in which HSE06 had a factor of 14 and 61%. The four are from one study, by way of a later paper's figure, of films rich in H whose ratio we took to be 1:1:1, and don't lie on one line: deuterium's slope up to 200 °C is 0.89 eV, and H's from 300 °C is 1.29. In crystalline ZnO, where we set no bar as measured slopes disagree, HSE06's diffusivity at 300 °C was about 85 times two measured ones, which traps may lower. Models of films' anneals and transistors' drift that were built on like calculations have missed their tests against measurements."], "members": [{"member": "cell 1, site 100", "note": "Its own metals are GaZn.", "r²SCAN": 0.59, "HSE06": 0.62, "DD-PBE0": 0.63, "HISS": 0.69, "HSE06, relaxed": 0.63}, {"member": "cell 1, site 114", "note": "Its own metals are InZn.", "r²SCAN": 0.64, "HSE06": 0.68, "DD-PBE0": 0.71, "HISS": 0.87, "HSE06, relaxed": 0.68}, {"member": "cell 1, site 120", "note": "Its own metals are In2Zn.", "r²SCAN": 1.09, "HSE06": 1.11, "DD-PBE0": 1.12, "HISS": 1.17, "HSE06, relaxed": 1.11}, {"member": "cell 1, site 140", "note": "Its own metals are GaZn.", "r²SCAN": 0.3, "HSE06": 0.32, "DD-PBE0": 0.33, "HISS": 0.41, "HSE06, relaxed": 0.33}, {"member": "cell 2, site 106", "note": "Its own metals are GaZn2.", "r²SCAN": 0.47, "HSE06": 0.52, "DD-PBE0": 0.54, "HISS": 0.69}, {"member": "cell 2, site 154", "note": "Its own metals are In.", "r²SCAN": 0.26, "HSE06": 0.29, "DD-PBE0": 0.28, "HISS": 0.2, "HSE06, relaxed": 0.28}, {"member": "cell 2, site 90", "note": "Its own metals are GaZn2.", "r²SCAN": 0.39, "HSE06": 0.41, "DD-PBE0": 0.41, "HISS": 0.42}, {"member": "cell 2, site 92", "note": "Its own metals are GaZn.", "r²SCAN": 0.29, "HSE06": 0.37, "DD-PBE0": 0.4, "HISS": 0.54, "HSE06, relaxed": 0.38}, {"member": "cell 3, site 111", "note": "Its own metals are InZn2.", "r²SCAN": 0.43, "HSE06": 0.39, "DD-PBE0": 0.38, "HISS": 0.26, "HSE06, relaxed": 0.39}, {"member": "cell 3, site 115", "note": "Its own metals are InGa.", "r²SCAN": 0.33, "HSE06": 0.3, "DD-PBE0": 0.28, "HISS": 0.19, "HSE06, relaxed": 0.35}, {"member": "cell 3, site 72", "note": "Its own metals are InZn.", "r²SCAN": 0.71, "HSE06": 0.8, "DD-PBE0": 0.83, "HISS": 1.06, "HSE06, relaxed": 0.8}, {"member": "cell 3, site 85", "note": "Its own metals are InZn.", "r²SCAN": 0.71, "HSE06": 0.76, "DD-PBE0": 0.76, "HISS": 0.83, "HSE06, relaxed": 0.76}, {"member": "cell 4, site 108", "note": "Its own metals are Zn2.", "r²SCAN": 0.5, "DD-PBE0": 0.58, "HISS": 0.62, "HSE06, relaxed": 0.58}, {"member": "cell 4, site 151", "note": "Its own metals are InZn2. In r²SCAN it would probably ionise first.", "r²SCAN": 1.32, "HSE06": 1.34, "DD-PBE0": 1.36, "HISS": 1.46, "HSE06, relaxed": 1.35}, {"member": "cell 4, site 88", "note": "Its own metals are Zn. In r²SCAN it would probably ionise first.", "r²SCAN": 1.58, "HSE06": 1.59, "DD-PBE0": 1.61, "HISS": 1.78, "HSE06, relaxed": 1.59}, {"member": "cell 4, site 98", "note": "Its own metals are GaZn.", "r²SCAN": 0.53, "HSE06": 0.52, "DD-PBE0": 0.51, "HISS": 0.42, "HSE06, relaxed": 0.53}, {"member": "cell 5, site 112", "note": "Its own metals are Zn2.", "r²SCAN": 1.21, "HSE06": 1.15, "DD-PBE0": 1.15, "HISS": 1.18, "HSE06, relaxed": 1.14}, {"member": "cell 5, site 127", "note": "Its own metals are Zn2.", "r²SCAN": 0.24, "HSE06": 0.27, "DD-PBE0": 0.29, "HISS": 0.38, "HSE06, relaxed": 0.27}, {"member": "cell 5, site 73", "note": "Its own metals are In. Its H ends on the same metals.", "r²SCAN": 0.51, "HSE06": 0.46, "DD-PBE0": 0.45, "HISS": 0.43, "HSE06, relaxed": 0.45}, {"member": "cell 5, site 91", "note": "Its own metals are Zn2.", "r²SCAN": 0.81, "HSE06": 0.81, "DD-PBE0": 0.83, "HISS": 0.93, "HSE06, relaxed": 0.81}, {"member": "cell 6, site 120", "note": "Its own metals are GaZn.", "r²SCAN": 0.25, "HSE06": 0.25, "DD-PBE0": 0.25, "HISS": 0.3, "HSE06, relaxed": 0.23}, {"member": "cell 6, site 148", "note": "Its own metals are In.", "r²SCAN": 0.44, "HSE06": 0.55, "DD-PBE0": 0.58, "HISS": 0.74, "HSE06, relaxed": 0.54}, {"member": "cell 6, site 88", "note": "Its own metals are InGa. In r²SCAN it would probably ionise first.", "r²SCAN": 1.06, "HSE06": 1.04, "DD-PBE0": 1.04, "HISS": 1.02, "HSE06, relaxed": 1.02}, {"member": "cell 6, site 91", "note": "Its own metals are GaZn.", "r²SCAN": 0.25, "HSE06": 0.25, "DD-PBE0": 0.25, "HISS": 0.29, "HSE06, relaxed": 0.23}, {"member": "cell 7, site 105", "note": "Its own metals are GaZn.", "r²SCAN": 0.97, "HSE06": 1.01, "DD-PBE0": 1.01, "HISS": 1.02, "HSE06, relaxed": 1.02}, {"member": "cell 7, site 114", "note": "Its own metals are InZn2.", "r²SCAN": 0.46, "HSE06": 0.44, "DD-PBE0": 0.43, "HISS": 0.45, "HSE06, relaxed": 0.44}, {"member": "cell 7, site 75", "note": "Its own metals are InGa. Its H ends on the same metals.", "r²SCAN": 0.75, "HSE06": 0.78, "DD-PBE0": 0.79, "HISS": 0.8, "HSE06, relaxed": 0.78}, {"member": "cell 7, site 81", "note": "Its own metals are InGa.", "r²SCAN": 0.73, "HSE06": 0.74, "DD-PBE0": 0.74, "HISS": 0.79, "HSE06, relaxed": 0.74}, {"member": "cell 8, site 120", "note": "Its own metals are In2. In r²SCAN it would probably ionise first.", "r²SCAN": 1.07, "HSE06": 1.01, "DD-PBE0": 1.01, "HISS": 1.0, "HSE06, relaxed": 1.0}, {"member": "cell 8, site 156", "note": "Its own metals are GaZn.", "HSE06": 0.46, "DD-PBE0": 0.45, "HISS": 0.38, "HSE06, relaxed": 0.46}, {"member": "cell 8, site 166", "note": "Its own metals are InZn.", "r²SCAN": 0.98, "HSE06": 0.98, "DD-PBE0": 0.98, "HISS": 0.96, "HSE06, relaxed": 0.98}, {"member": "cell 8, site 93", "note": "Its own metals are InZn.", "r²SCAN": 0.25, "HSE06": 0.29, "DD-PBE0": 0.3, "HISS": 0.34, "HSE06, relaxed": 0.3}]}, {"quantity": "the barrier of the lowest hop found at charge −1 (from H on metal to a hydroxyl), in eV", "methods_and_checks": ["Plane-wave PAW DFT, in periodic amorphous cells of about 72 metal atoms that a learned potential quenched and r²SCAN relaxed. r²SCAN found the structures, and the hybrids are single points there. DD-PBE0 has 1/ε∞ of exact exchange, and HISS is a double range-separated hybrid. \"HSE06, relaxed\" is no single point, but has each structure converged again in HSE06. At each charge DFT relaxed starting structures about the site, and for a full shell that stayed there a learned potential proposed more. The lowest form at the site was taken, which needn't be the lowest in the cell. Where hops were searched, it then settled, step by step, into any lower minimum that it reaches with its electrons kept, either over less than 0.2 eV or, if that minimum is no hop away, by a way no higher than its lowest hop. Values are for the settled form unless they say otherwise. H was searched throughout one sphere, of radius 3.5 Å about an O, so its forms lie at different places. At +1 it's a hydroxyl. At −1 it was searched as H⁻ on metal, and separately as a hydroxyl beside two electrons that metals trap within 4.2 Å of the H, and a level takes the lower of those in each method unless it says otherwise. That second search mostly began by drawing two metals together as the O between them made way. It had no learned potential, hops or settling, so how fast its form arises is unknown, and charge 0 wasn't started from it. A hop moves an O or H by over 1.5 Å to another site, or changes what an H is bonded to. It keeps any trapped electrons at every minimum and saddle on its way, and in r²SCAN has a barrier back of at least 0.15 eV. Its barrier is r²SCAN's highest saddle over the start, with no zero-point energy or correction for images. Where it has several, those within 0.1 eV of that one were tested too, and some lower ones, as where its prefactor is large. Its rate adds the waiting time over any of them that lengthens the wait by a quarter or more in some method. An untested one may still be the slowest. A rate is along that one way, and counts no time in any minimum but the start. A hop's end may fall further. A single hop may be undone, so these aren't the activation energies of diffusion. A hop is a site's lowest of its sort in r²SCAN, even where the defect would sooner ionise. A site has no value where none of that sort was converged, and may have none where its search suggests a lower one, so those that have one needn't be typical. Nor has it one in a method in which the hop is shallow, with a filled level at its start or a counted saddle over the conduction edge or within 0.3 eV of it. Against the RPA at the same structures, 36 barriers of defects with H were on average 12% lower in r²SCAN, and 7 to 8% in HSE06 and DD-PBE0, while HISS's scattered by 12%. For 24 of bare vacancies, the root mean square difference was 5% in HSE06 and DD-PBE0, 10% in r²SCAN and 14% in HISS. Converged again in cells eight times as large, in r²SCAN at the lower cutoff, 61 barriers moved by 0.10 eV (root mean square; 12% of their mean), and most where the defect rearranges the film widely. Nine more had saddles whose filled level lay over r²SCAN's conduction edge or within 0.3 eV of it, and at least four of those ionised. Even with their electrons kept at the defect, the nine fell by 25% on average (17% in HSE06 at those structures), and two by over 75%. We found no measurement of single hops in a film, or of H⁻'s, so only H⁺'s long-range diffusion was tested. For H⁺ in crystalline In₂O₃, HSE06's diffusivity at 450 °C was 6 times the measured one, within our bar of 30 times, but its activation energy was 44% (0.21 eV) too high, which misses our bar of 25%. In amorphous InGaZnO₄, HSE06's diffusivity (a geometric mean of eight cells) was off from four measured ones by a factor of 12 (from the logarithms' root mean square), within the bar of 30, being about 12 times too low at 100 °C and 19 times too high at 400. Its activation energy was 54% (0.44 eV) over the slope through those four, which misses the bar of 25%, and the other methods' were 46 to 68% over. The search was widened after the first comparison, in which HSE06 had a factor of 14 and 61%. The four are from one study, by way of a later paper's figure, of films rich in H whose ratio we took to be 1:1:1, and don't lie on one line: deuterium's slope up to 200 °C is 0.89 eV, and H's from 300 °C is 1.29. In crystalline ZnO, where we set no bar as measured slopes disagree, HSE06's diffusivity at 300 °C was about 85 times two measured ones, which traps may lower. Models of films' anneals and transistors' drift that were built on like calculations have missed their tests against measurements."], "members": [{"member": "cell 1, site 100", "note": "Its own metals are GaZn.", "HSE06": 1.42, "DD-PBE0": 1.44, "HISS": 1.52, "HSE06, relaxed": 1.42}, {"member": "cell 1, site 114", "note": "Its own metals are InZn.", "HSE06": 0.86, "DD-PBE0": 0.92, "HISS": 1.19, "HSE06, relaxed": 0.86}, {"member": "cell 3, site 115", "note": "Its own metals are InGa.", "r²SCAN": 0.56, "DD-PBE0": 0.58, "HISS": 0.61, "HSE06, relaxed": 0.62}, {"member": "cell 3, site 72", "note": "Its own metals are InZn.", "HSE06": 1.05, "DD-PBE0": 1.09, "HISS": 1.27, "HSE06, relaxed": 1.04}, {"member": "cell 4, site 151", "note": "Its own metals are InZn2. In r²SCAN it would probably ionise first.", "HSE06": 1.39, "DD-PBE0": 1.42, "HISS": 1.54, "HSE06, relaxed": 1.38}, {"member": "cell 5, site 73", "note": "Its own metals are In.", "r²SCAN": 0.53, "HISS": 0.5, "HSE06, relaxed": 0.48}, {"member": "cell 7, site 105", "note": "Its own metals are GaZn.", "HSE06": 1.23, "DD-PBE0": 1.26, "HISS": 1.4, "HSE06, relaxed": 1.22}, {"member": "cell 7, site 75", "note": "Its own metals are InGa.", "HSE06": 1.17, "DD-PBE0": 1.23, "HISS": 1.44, "HSE06, relaxed": 1.16}, {"member": "cell 7, site 81", "note": "Its own metals are InGa.", "r²SCAN": 0.86, "HSE06": 0.89, "DD-PBE0": 0.92, "HISS": 1.14, "HSE06, relaxed": 0.89}, {"member": "cell 8, site 120", "note": "Its own metals are In2. In r²SCAN it would probably ionise first.", "HSE06": 1.61, "DD-PBE0": 1.66, "HISS": 1.86, "HSE06, relaxed": 1.61}, {"member": "cell 8, site 166", "note": "Its own metals are InZn.", "r²SCAN": 2.06, "HSE06": 2.12, "DD-PBE0": 2.16, "HISS": 2.33, "HSE06, relaxed": 2.12}]}]}